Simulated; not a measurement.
{"material": "Pd in Ru at 500 K", "family": "solutes at the grain boundaries of liners, plugs and other chip metals", "design": {"metal": "Ru", "solute": "Pd", "kelvin": 500}, "subject": "A solute's segregation to high-angle grain boundaries of a metal", "method": "The DFT code: r²SCAN with PAW at 420 eV and Gaussian smearing of 0.2 eV, extrapolated to none, with spin where the host is Co, and a starting spin on solutes that may keep one. One solute lies in a crystal of 96 to 128 atoms, or at one of three high-angle boundaries in a periodic bicrystal of 80 to 112. The learned potential PET-OMat (or PET-MAD, for Ti, and for O and F in Co, Mo and W) picks up to four sites at each, and DFT relaxes them. The boundaries' widths, the harmonic vibrations and the thermal expansion come from such a potential. White and Coghlan's isotherm combines the sites. Each energy is corrected, from DFT's stress, for the strain that the cell would release if the grain could swell or the boundary widen. The boundary's stiffness is the potential's.", "check_against_measurements": {"summary": "No usable free energy of one solute was found measured in any of these metals, so the checks are on others. On fourteen pairs in Cu, Ni, Al, Pt and Nb, the change between two solutes was 0.28 eV off, against 0.46 for predicting no change, and on ten in Fe it was 0.55 against 0.35, mostly since P and S were 1.1 and 0.7 eV too strong, with nearly every large change in the right direction. The measured values were about 0.6 of ours, so the error grows with the strength. Four pairs in hcp metals were checked, which is too few for a verdict. Ca and Y in Mg (−0.37 and −0.25 eV) were near the −0.32 and −0.27 that we derived from single boundaries' profiles (Mouhib 2024, whose own value from the peak is about −0.16, and Robson 2016). Co and Cr in Zr were too strong by 1.2 and 0.5 eV, against tracer diffusion's −0.07 and 0 (Corvalán Moya 2007), and the cause is unchecked. In an as-grown Ru film, which needn't be at equilibrium, one impurity that segregates in our calculation wasn't enriched at the boundaries (Wang and co-workers). Nothing checks the deepest site or the added volume, and the clean boundaries' energies, which the reports print, failed a check against hot metals, by threefold in W and Mo.", "properties": {"free energy of segregation to the boundaries": {"bar": "unchecked", "least_change_taken_as_resolved": "0.7 eV"}}, "failed": {"a clean boundary's energy": "an error in a change of 0.60 in the logarithm, against a bar of 0.30 and 0.50 for predicting no change"}}, "limits": "Three ordered boundaries stand for a polycrystal's. The sites fill independently, so solutes neither attract nor repel one another, beyond their own images 5 to 10 Å away. Whether the solute would dissolve or precipitate isn't tested. A site is set aside if the boundary rebuilds around it and stays so without the solute. In the small cell one grain can slide about 1 Å towards a solute. Such sites are kept, and their number is rough. A solute with no preference comes out near −0.05 eV, since the sites that are counted can make several monolayers. The boundaries in Ti, hcp Co and Au include twins or other boundaries of low energy, since some that are more general rebuild in the potential. r²SCAN in the DFT code gives hcp Co a fault of −75 mJ/m², against a measured 27 (Korner 1983), and magnetises Pd, which is held nonmagnetic here. The causes are unchecked. A solute with spin starts from one state in each cell, and no lower one is sought. In test cells of non-magnetic metals, of which only Cu's had a grain boundary, other starts lowered none by more than 0.13 eV, except Co in Au (0.7 eV). At the twist boundaries of Ti and hcp Co, the k-mesh lacks some of the cell's symmetry along its long axis, which the DFT code may warn of. The effect wasn't measured.", "values": [{"property": "volume that one dissolved atom adds", "value": 1.196, "unit": "Å³"}, {"property": "free energy of segregation to the boundaries", "value": -0.485, "unit": "eV"}, {"property": "segregation energy at the deepest site that was calculated", "value": -0.605, "unit": "eV"}], "free_energy_of_segregation_eV_by_kelvin": {"400": -0.499, "500": -0.485, "600": -0.473, "700": -0.463, "800": -0.457, "900": -0.453}, "report": "Ru is hcp here, with a = 2.704 Å, c = 4.262 Å and a bulk modulus of 339 GPa.\nIn the grain, Pd (in place of one Ru, 12 neighbours at 2.67–2.72 Å and the next at 3.78) changes the volume by +1.20 Å³, or +9% of one Ru atom's. The learned potential PET-OMat relaxed that cell, and r²SCAN's forces on it were too small to ask for a further step.\nThe energy to move one Pd from the grain to each site, without vibrations, so that a negative one attracts it. The learned potential PET-OMat picked and first relaxed these sites, and r²SCAN in the DFT code relaxed them further wherever its forces asked for that. A site's number names a place in that clean boundary, and is the same for every solute in this metal. Its count can take in other sites that are nearly alike.\n  Σ7(21-30) tilt, clean 1.90 J/m² at 0 K:\n    -0.61 eV, counted as 6.6 sites/nm² (in place of one Ru, 0.1 Å from site 2, 10 neighbours at 2.61–2.83 Å and the next at 3.61)\n    -0.25 eV, counted as 6.6 sites/nm² (in place of one Ru, 0.0 Å from site 1, 10 neighbours at 2.46–2.70 Å and the next at 3.61)\n    -0.20 eV, counted as 6.6 sites/nm² (in place of one Ru, 0.1 Å from site 3, 11 neighbours at 2.45–3.19 Å and the next at 3.61)\n  (11-22) twin, clean 0.77 J/m² at 0 K:\n    -0.28 eV, counted as 8.5 sites/nm² (in place of one Ru, 0.0 Å from site 3, with like sites only 2.65 Å apart, 12 neighbours at 2.65–2.77 Å and the next at 3.77)\n    -0.17 eV, counted as 16.9 sites/nm² (in place of one Ru, 0.0 Å from site 1, with like sites only 2.50 Å apart, 11 neighbours at 2.55–2.78 Å and the next at 3.64)\n    -0.08 eV, counted as 42.3 sites/nm² (in place of one Ru, 0.0 Å from site 2, with like sites only 2.65 Å apart, 12 neighbours at 2.65–2.75 Å and the next at 3.72)\n  Σ7(0001) twist, clean 1.19 J/m² at 0 K:\n    -0.58 eV, counted as 4.5 sites/nm² (in place of one Ru, with the grains slid, 10 neighbours at 2.47–2.78 Å and the next at 3.35)\n    -0.53 eV, counted as 6.8 sites/nm² (in place of one Ru, 0.1 Å from site 14, 12 neighbours at 2.63–2.84 Å and the next at 3.72)\n    -0.51 eV, counted as 2.3 sites/nm² (in place of one Ru, 0.1 Å from site 8, 10 neighbours at 2.48–2.78 Å and the next at 3.30)\nTo the three boundaries together, at 500 K and a quarter of a monolayer, the free energy of segregation is -0.49 eV. It would be -0.50 without the vibrations and thermal expansion, which are the learned potential's, on the structures that it relaxed.", "cells": [{"cell": "clean grain", "k_mesh": [5, 5, 5], "energy_eV": -565507.420461315, "stress_GPa": [[-0.1759, 0.0, -0.0], [0.0, -0.1759, -0.0], [-0.0, -0.0, -0.1115]], "total_site_moment_bohr_magnetons": 0.0, "start_made_by": "the ideal lattice", "start_angstrom": {"symbols": ["Ru", "Ru", "Ru", "Ru", "Ru", "Ru", "Ru", "Ru", "Ru", "Ru", "Ru", "Ru", "Ru", "Ru", "Ru", "Ru", "Ru", "Ru", "Ru", "Ru", "Ru", "Ru", "Ru", "Ru", "Ru", "Ru", "Ru", "Ru", "Ru", "Ru", "Ru", "Ru", "Ru", "Ru", "Ru", "Ru", "Ru", "Ru", "Ru", "Ru", "Ru", "Ru", "Ru", "Ru", "Ru", "Ru", "Ru", "Ru", "Ru", "Ru", "Ru", "Ru", "Ru", "Ru", "Ru", "Ru", "Ru", "Ru", "Ru", "Ru", "Ru", "Ru", "Ru", "Ru", "Ru", "Ru", "Ru", "Ru", "Ru", "Ru", "Ru", "Ru", "Ru", "Ru", "Ru", "Ru", "Ru", "Ru", "Ru", "Ru", "Ru", "Ru", "Ru", "Ru", "Ru", "Ru", "Ru", "Ru", "Ru", "Ru", "Ru", "Ru", "Ru", "Ru", "Ru", "Ru"], "cell": [[10.8148, 0.0, 0.0], [-5.4074, 9.365892, 0.0], [0.0, 0.0, 12.7848]], "positions": [[0.0, 0.0, 0.0], [0.0, 1.560982, 2.1308], [0.0, 0.0, 4.2616], [0.0, 1.560982, 6.3924], [0.0, 0.0, 8.5232], [0.0, 1.560982, 10.654], [-1.35185, 2.341473, 0.0], [-1.35185, 3.902455, 2.1308], [-1.35185, 2.341473, 4.2616], [-1.35185, 3.902455, 6.3924], [-1.35185, 2.341473, 8.5232], [-1.35185, 3.902455, 10.654], [-2.7037, 4.682946, 0.0], [-2.7037, 6.243928, 2.1308], [-2.7037, 4.682946, 4.2616], [-2.7037, 6.243928, 6.3924], [-2.7037, 4.682946, 8.5232], [-2.7037, 6.243928, 10.654], [-4.05555, 7.024419, 0.0], [-4.05555, 8.585401, 2.1308], [-4.05555, 7.024419, 4.2616], [-4.05555, 8.585401, 6.3924], [-4.05555, 7.024419, 8.5232], [-4.05555, 8.585401, 10.654], [2.7037, 0.0, 0.0], [2.7037, 1.560982, 2.1308], [2.7037, 0.0, 4.2616], [2.7037, 1.560982, 6.3924], [2.7037, 0.0, 8.5232], [2.7037, 1.560982, 10.654], [1.35185, 2.341473, 0.0], [1.35185, 3.902455, 2.1308], [1.35185, 2.341473, 4.2616], [1.35185, 3.902455, 6.3924], [1.35185, 2.341473, 8.5232], [1.35185, 3.902455, 10.654], [0.0, 4.682946, 0.0], [0.0, 6.243928, 2.1308], [0.0, 4.682946, 4.2616], [0.0, 6.243928, 6.3924], [0.0, 4.682946, 8.5232], [0.0, 6.243928, 10.654], [-1.35185, 7.024419, 0.0], [-1.35185, 8.585401, 2.1308], [-1.35185, 7.024419, 4.2616], [-1.35185, 8.585401, 6.3924], [-1.35185, 7.024419, 8.5232], [-1.35185, 8.585401, 10.654], [5.4074, 0.0, 0.0], [5.4074, 1.560982, 2.1308], [5.4074, 0.0, 4.2616], [5.4074, 1.560982, 6.3924], [5.4074, 0.0, 8.5232], [5.4074, 1.560982, 10.654], [4.05555, 2.341473, 0.0], [4.05555, 3.902455, 2.1308], [4.05555, 2.341473, 4.2616], [4.05555, 3.902455, 6.3924], [4.05555, 2.341473, 8.5232], [4.05555, 3.902455, 10.654], [2.7037, 4.682946, 0.0], [2.7037, 6.243928, 2.1308], [2.7037, 4.682946, 4.2616], [2.7037, 6.243928, 6.3924], [2.7037, 4.682946, 8.5232], [2.7037, 6.243928, 10.654], [1.35185, 7.024419, 0.0], [1.35185, 8.585401, 2.1308], [1.35185, 7.024419, 4.2616], [1.35185, 8.585401, 6.3924], [1.35185, 7.024419, 8.5232], [1.35185, 8.585401, 10.654], [8.1111, 0.0, 0.0], [8.1111, 1.560982, 2.1308], [8.1111, 0.0, 4.2616], [8.1111, 1.560982, 6.3924], [8.1111, 0.0, 8.5232], [8.1111, 1.560982, 10.654], [6.75925, 2.341473, 0.0], [6.75925, 3.902455, 2.1308], [6.75925, 2.341473, 4.2616], [6.75925, 3.902455, 6.3924], [6.75925, 2.341473, 8.5232], [6.75925, 3.902455, 10.654], [5.4074, 4.682946, 0.0], [5.4074, 6.243928, 2.1308], [5.4074, 4.682946, 4.2616], [5.4074, 6.243928, 6.3924], [5.4074, 4.682946, 8.5232], [5.4074, 6.243928, 10.654], [4.05555, 7.024419, 0.0], [4.05555, 8.585401, 2.1308], [4.05555, 7.024419, 4.2616], [4.05555, 8.585401, 6.3924], [4.05555, 7.024419, 8.5232], [4.05555, 8.585401, 10.654]]}, "relaxed_by_dft_angstrom": {"symbols": ["Ru", "Ru", "Ru", "Ru", "Ru", "Ru", "Ru", "Ru", "Ru", "Ru", "Ru", "Ru", "Ru", "Ru", "Ru", "Ru", "Ru", "Ru", "Ru", "Ru", "Ru", "Ru", "Ru", "Ru", "Ru", "Ru", "Ru", "Ru", "Ru", "Ru", "Ru", "Ru", "Ru", "Ru", "Ru", "Ru", "Ru", "Ru", "Ru", "Ru", "Ru", "Ru", "Ru", "Ru", "Ru", "Ru", "Ru", "Ru", "Ru", "Ru", "Ru", "Ru", "Ru", "Ru", "Ru", "Ru", "Ru", "Ru", "Ru", "Ru", "Ru", "Ru", "Ru", "Ru", "Ru", "Ru", "Ru", "Ru", "Ru", "Ru", "Ru", "Ru", "Ru", "Ru", "Ru", "Ru", "Ru", "Ru", "Ru", "Ru", "Ru", "Ru", "Ru", "Ru", "Ru", "Ru", "Ru", "Ru", "Ru", "Ru", "Ru", "Ru", "Ru", "Ru", "Ru", "Ru"], "cell": [[10.8148, 0.0, 0.0], [-5.4074, 9.365892, 0.0], [0.0, 0.0, 12.7848]], "positions": [[-0.0, -0.0, -0.0], [0.0, 1.560982, 2.1308], [-0.0, -0.0, 4.2616], [0.0, 1.560982, 6.3924], [-0.0, -0.0, 8.5232], [0.0, 1.560982, 10.654], [-1.35185, 2.341473, -0.0], [-1.35185, 3.902455, 2.1308], [-1.35185, 2.341473, 4.2616], [-1.35185, 3.902455, 6.3924], [-1.35185, 2.341473, 8.5232], [-1.35185, 3.902455, 10.654], [-2.7037, 4.682946, -0.0], [-2.7037, 6.243928, 2.1308], [-2.7037, 4.682946, 4.2616], [-2.7037, 6.243928, 6.3924], [-2.7037, 4.682946, 8.5232], [-2.7037, 6.243928, 10.654], [-4.05555, 7.024419, -0.0], [-4.05555, 8.585401, 2.1308], [-4.05555, 7.024419, 4.2616], [-4.05555, 8.585401, 6.3924], [-4.05555, 7.024419, 8.5232], [-4.05555, 8.585401, 10.654], [2.7037, -0.0, -0.0], [2.7037, 1.560982, 2.1308], [2.7037, -0.0, 4.2616], [2.7037, 1.560982, 6.3924], [2.7037, -0.0, 8.5232], [2.7037, 1.560982, 10.654], [1.35185, 2.341473, -0.0], [1.35185, 3.902455, 2.1308], [1.35185, 2.341473, 4.2616], [1.35185, 3.902455, 6.3924], [1.35185, 2.341473, 8.5232], [1.35185, 3.902455, 10.654], [-0.0, 4.682946, -0.0], [0.0, 6.243928, 2.1308], [-0.0, 4.682946, 4.2616], [0.0, 6.243928, 6.3924], [-0.0, 4.682946, 8.5232], [0.0, 6.243928, 10.654], [-1.35185, 7.024419, -0.0], [-1.35185, 8.585401, 2.1308], [-1.35185, 7.024419, 4.2616], [-1.35185, 8.585401, 6.3924], [-1.35185, 7.024419, 8.5232], [-1.35185, 8.585401, 10.654], [5.4074, -0.0, -0.0], [5.4074, 1.560982, 2.1308], [5.4074, -0.0, 4.2616], [5.4074, 1.560982, 6.3924], [5.4074, -0.0, 8.5232], [5.4074, 1.560982, 10.654], [4.05555, 2.341473, -0.0], [4.05555, 3.902455, 2.1308], [4.05555, 2.341473, 4.2616], [4.05555, 3.902455, 6.3924], [4.05555, 2.341473, 8.5232], [4.05555, 3.902455, 10.654], [2.7037, 4.682946, -0.0], [2.7037, 6.243928, 2.1308], [2.7037, 4.682946, 4.2616], [2.7037, 6.243928, 6.3924], [2.7037, 4.682946, 8.5232], [2.7037, 6.243928, 10.654], [1.35185, 7.024419, -0.0], [1.35185, 8.585401, 2.1308], [1.35185, 7.024419, 4.2616], [1.35185, 8.585401, 6.3924], [1.35185, 7.024419, 8.5232], [1.35185, 8.585401, 10.654], [8.1111, -0.0, -0.0], [8.1111, 1.560982, 2.1308], [8.1111, -0.0, 4.2616], [8.1111, 1.560982, 6.3924], [8.1111, -0.0, 8.5232], [8.1111, 1.560982, 10.654], [6.75925, 2.341473, -0.0], [6.75925, 3.902455, 2.1308], [6.75925, 2.341473, 4.2616], [6.75925, 3.902455, 6.3924], [6.75925, 2.341473, 8.5232], [6.75925, 3.902455, 10.654], [5.4074, 4.682946, -0.0], [5.4074, 6.243928, 2.1308], [5.4074, 4.682946, 4.2616], [5.4074, 6.243928, 6.3924], [5.4074, 4.682946, 8.5232], [5.4074, 6.243928, 10.654], [4.05555, 7.024419, -0.0], [4.05555, 8.585401, 2.1308], [4.05555, 7.024419, 4.2616], [4.05555, 8.585401, 6.3924], [4.05555, 7.024419, 8.5232], [4.05555, 8.585401, 10.654]]}}, {"cell": "grain with one Pd", "site": "in place of one Ru, 12 neighbours at 2.67–2.72 Å and the next at 3.78", "energy_from_the_grain_eV": 0.0, "k_mesh": [5, 5, 5], "energy_eV": -566601.7619136637, "stress_GPa": [[-0.438, 0.0, -0.0], [0.0, -0.438, -0.0], [-0.0, -0.0, -0.5263]], "total_site_moment_bohr_magnetons": 0.0, "start_made_by": "relaxation in the learned potential PET-OMat", "start_angstrom": {"symbols": ["Pd", "Ru", "Ru", "Ru", "Ru", "Ru", "Ru", "Ru", "Ru", "Ru", "Ru", "Ru", "Ru", "Ru", "Ru", "Ru", "Ru", "Ru", "Ru", "Ru", "Ru", "Ru", "Ru", "Ru", "Ru", "Ru", "Ru", "Ru", "Ru", "Ru", "Ru", "Ru", "Ru", "Ru", "Ru", "Ru", "Ru", "Ru", "Ru", "Ru", "Ru", "Ru", "Ru", "Ru", "Ru", "Ru", "Ru", "Ru", "Ru", "Ru", "Ru", "Ru", "Ru", "Ru", "Ru", "Ru", "Ru", "Ru", "Ru", "Ru", "Ru", "Ru", "Ru", "Ru", "Ru", "Ru", "Ru", "Ru", "Ru", "Ru", "Ru", "Ru", "Ru", "Ru", "Ru", "Ru", "Ru", "Ru", "Ru", "Ru", "Ru", "Ru", "Ru", "Ru", "Ru", "Ru", "Ru", "Ru", "Ru", "Ru", "Ru", "Ru", "Ru", "Ru", "Ru", "Ru"], "cell": [[10.8148, 0.0, 0.0], [-5.4074, 9.365892, 0.0], [0.0, 0.0, 12.7848]], "positions": [[0.000944, 0.003896, 0.004883], [0.000944, 1.574956, 2.16355], [0.000944, 0.003896, 4.269773], [0.000944, 1.565681, 6.397283], [0.000944, 0.003896, 8.524794], [0.000944, 1.574956, 10.631016], [-1.357941, 2.363843, 0.004883], [-1.352152, 3.909584, 2.139269], [-1.351721, 2.34748, 4.267365], [-1.350716, 3.906903, 6.397283], [-1.351721, 2.34748, 8.527202], [-1.352152, 3.909584, 10.655297], [-2.700155, 4.688344, 0.004883], [-2.700579, 6.245129, 2.139269], [-2.703021, 4.686689, 4.268309], [-2.702184, 6.247713, 6.397283], [-2.703021, 4.686689, 8.526258], [-2.700579, 6.245129, 10.655297], [-4.042124, 7.012986, 0.004883], [-4.045879, 8.584259, 2.16355], [-4.053185, 7.026555, 4.267365], [-4.053911, 8.588896, 6.397283], [-4.053185, 7.026555, 8.527202], [-4.045879, 8.584259, 10.631016], [2.72416, 0.000752, 0.004883], [2.703691, 1.564328, 2.132911], [2.706879, 0.003547, 4.267365], [2.704469, 1.564778, 6.397283], [2.706879, 0.003547, 8.527202], [2.703691, 1.564328, 10.661655], [1.359829, 2.363843, 0.004883], [1.35404, 3.909584, 2.139269], [1.353609, 2.34748, 4.267365], [1.352604, 3.906903, 6.397283], [1.353609, 2.34748, 8.527202], [1.35404, 3.909584, 10.655297], [0.000944, 4.687357, 0.004883], [0.000944, 6.247824, 2.135854], [0.000944, 4.688615, 4.266095], [0.000944, 6.247824, 6.397283], [0.000944, 4.688615, 8.528472], [0.000944, 6.247824, 10.658712], [-1.35046, 7.028058, 0.004883], [-1.347483, 8.58876, 2.139269], [-1.349371, 7.027429, 4.266095], [-1.350523, 8.588858, 6.397283], [-1.349371, 7.027429, 8.528472], [-1.347483, 8.58876, 10.655297], [5.408344, 0.000893, 0.004883], [5.408344, 1.565367, 2.138137], [5.408344, 0.004203, 4.268309], [5.408344, 1.565632, 6.397283], [5.408344, 0.004203, 8.526258], [5.408344, 1.565367, 10.656429], [4.057774, 2.346109, 0.004883], [4.056917, 3.906107, 2.138137], [4.05509, 2.344559, 4.266303], [4.057146, 3.905975, 6.397283], [4.05509, 2.344559, 8.528264], [4.056917, 3.906107, 10.656429], [2.702043, 4.688344, 0.004883], [2.702467, 6.245129, 2.139269], [2.70491, 4.686689, 4.268309], [2.704072, 6.247713, 6.397283], [2.70491, 4.686689, 8.526258], [2.702467, 6.245129, 10.655297], [1.352348, 7.028058, 0.004883], [1.349371, 8.58876, 2.139269], [1.351259, 7.027429, 4.266095], [1.352412, 8.588858, 6.397283], [1.351259, 7.027429, 8.528472], [1.349371, 8.58876, 10.655297], [8.092528, 0.000752, 0.004883], [8.112997, 1.564328, 2.132911], [8.109809, 0.003547, 4.267365], [8.112219, 1.564778, 6.397283], [8.109809, 0.003547, 8.527202], [8.112997, 1.564328, 10.661655], [6.758914, 2.346109, 0.004883], [6.759771, 3.906107, 2.138137], [6.761598, 2.344559, 4.266303], [6.759542, 3.905975, 6.397283], [6.761598, 2.344559, 8.528264], [6.759771, 3.906107, 10.656429], [5.408344, 4.685364, 0.004883], [5.408344, 6.248925, 2.132911], [5.408344, 4.688463, 4.266303], [5.408344, 6.248026, 6.397283], [5.408344, 4.688463, 8.528264], [5.408344, 6.248925, 10.661655], [4.044013, 7.012986, 0.004883], [4.047767, 8.584259, 2.16355], [4.055074, 7.026555, 4.267365], [4.055799, 8.588896, 6.397283], [4.055074, 7.026555, 8.527202], [4.047767, 8.584259, 10.631016]]}, "relaxed_by_dft_angstrom": {"symbols": ["Pd", "Ru", "Ru", "Ru", "Ru", "Ru", "Ru", "Ru", "Ru", "Ru", "Ru", "Ru", "Ru", "Ru", "Ru", "Ru", "Ru", "Ru", "Ru", "Ru", "Ru", "Ru", "Ru", "Ru", "Ru", "Ru", "Ru", "Ru", "Ru", "Ru", "Ru", "Ru", "Ru", "Ru", "Ru", "Ru", "Ru", "Ru", "Ru", "Ru", "Ru", "Ru", "Ru", "Ru", "Ru", "Ru", "Ru", "Ru", "Ru", "Ru", "Ru", "Ru", "Ru", "Ru", "Ru", "Ru", "Ru", "Ru", "Ru", "Ru", "Ru", "Ru", "Ru", "Ru", "Ru", "Ru", "Ru", "Ru", "Ru", "Ru", "Ru", "Ru", "Ru", "Ru", "Ru", "Ru", "Ru", "Ru", "Ru", "Ru", "Ru", "Ru", "Ru", "Ru", "Ru", "Ru", "Ru", "Ru", "Ru", "Ru", "Ru", "Ru", "Ru", "Ru", "Ru", "Ru"], "cell": [[10.8148, 0.0, 0.0], [-5.4074, 9.365892, 0.0], [0.0, 0.0, 12.7848]], "positions": [[0.000944, 0.003896, 0.004883], [0.000944, 1.574956, 2.16355], [0.000944, 0.003896, 4.269773], [0.000944, 1.565681, 6.397283], [0.000944, 0.003896, 8.524794], [0.000944, 1.574956, 10.631016], [-1.357941, 2.363843, 0.004883], [-1.352152, 3.909584, 2.139269], [-1.351721, 2.34748, 4.267365], [-1.350716, 3.906903, 6.397283], [-1.351721, 2.34748, 8.527202], [-1.352152, 3.909584, 10.655297], [-2.700155, 4.688344, 0.004883], [-2.700579, 6.245129, 2.139269], [-2.703021, 4.686689, 4.268309], [-2.702184, 6.247713, 6.397283], [-2.703021, 4.686689, 8.526258], [-2.700579, 6.245129, 10.655297], [-4.042125, 7.012986, 0.004883], [-4.045879, 8.584259, 2.16355], [-4.053186, 7.026555, 4.267365], [-4.053911, 8.588896, 6.397283], [-4.053186, 7.026555, 8.527202], [-4.045879, 8.584259, 10.631016], [2.72416, 0.000752, 0.004883], [2.703691, 1.564328, 2.132911], [2.706879, 0.003547, 4.267365], [2.704469, 1.564778, 6.397283], [2.706879, 0.003547, 8.527202], [2.703691, 1.564328, 10.661655], [1.359829, 2.363843, 0.004883], [1.35404, 3.909584, 2.139269], [1.353609, 2.34748, 4.267365], [1.352604, 3.906903, 6.397283], [1.353609, 2.34748, 8.527202], [1.35404, 3.909584, 10.655297], [0.000944, 4.687357, 0.004883], [0.000944, 6.247824, 2.135854], [0.000944, 4.688615, 4.266095], [0.000944, 6.247824, 6.397283], [0.000944, 4.688615, 8.528472], [0.000944, 6.247824, 10.658712], [-1.35046, 7.028058, 0.004883], [-1.347483, 8.58876, 2.139269], [-1.349371, 7.027429, 4.266095], [-1.350523, 8.588858, 6.397283], [-1.349371, 7.027429, 8.528472], [-1.347483, 8.58876, 10.655297], [5.408344, 0.000893, 0.004883], [5.408344, 1.565367, 2.138137], [5.408344, 0.004203, 4.268309], [5.408344, 1.565632, 6.397283], [5.408344, 0.004203, 8.526258], [5.408344, 1.565367, 10.656429], [4.057774, 2.346109, 0.004883], [4.056917, 3.906107, 2.138137], [4.05509, 2.344559, 4.266303], [4.057146, 3.905975, 6.397283], [4.05509, 2.344559, 8.528264], [4.056917, 3.906107, 10.656429], [2.702043, 4.688344, 0.004883], [2.702467, 6.245129, 2.139269], [2.70491, 4.686689, 4.268309], [2.704072, 6.247713, 6.397283], [2.70491, 4.686689, 8.526258], [2.702467, 6.245129, 10.655297], [1.352348, 7.028058, 0.004883], [1.349371, 8.58876, 2.139269], [1.351259, 7.027429, 4.266095], [1.352412, 8.588858, 6.397283], [1.351259, 7.027429, 8.528472], [1.349371, 8.58876, 10.655297], [8.092528, 0.000752, 0.004883], [8.112997, 1.564328, 2.132911], [8.109809, 0.003547, 4.267365], [8.112219, 1.564778, 6.397283], [8.109809, 0.003547, 8.527202], [8.112997, 1.564328, 10.661655], [6.758914, 2.346109, 0.004883], [6.759771, 3.906107, 2.138137], [6.761598, 2.344559, 4.266303], [6.759542, 3.905975, 6.397283], [6.761598, 2.344559, 8.528264], [6.759771, 3.906107, 10.656429], [5.408344, 4.685364, 0.004883], [5.408344, 6.248925, 2.132911], [5.408344, 4.688463, 4.266303], [5.408344, 6.248026, 6.397283], [5.408344, 4.688463, 8.528264], [5.408344, 6.248925, 10.661655], [4.044013, 7.012986, 0.004883], [4.047767, 8.584259, 2.16355], [4.055074, 7.026555, 4.267365], [4.055799, 8.588896, 6.397283], [4.055074, 7.026555, 8.527202], [4.047767, 8.584259, 10.631016]]}}, {"cell": "clean Σ7(21-30) tilt boundary", "k_mesh": [4, 5, 2], "energy_eV": -518367.3519199305, "stress_GPa": [[-1.9468, 0.0, -0.1943], [0.0, -1.3993, 0.0], [-0.1943, 0.0, 0.2941]], "total_site_moment_bohr_magnetons": 0.0, "start_made_by": "relaxation in the learned potential PET-OMat", "start_angstrom": {"symbols": ["Ru", "Ru", "Ru", "Ru", "Ru", "Ru", "Ru", "Ru", "Ru", "Ru", "Ru", "Ru", "Ru", "Ru", "Ru", "Ru", "Ru", "Ru", "Ru", "Ru", "Ru", "Ru", "Ru", "Ru", "Ru", "Ru", "Ru", "Ru", "Ru", "Ru", "Ru", "Ru", "Ru", "Ru", "Ru", "Ru", "Ru", "Ru", "Ru", "Ru", "Ru", "Ru", "Ru", "Ru", "Ru", "Ru", "Ru", "Ru", "Ru", "Ru", "Ru", "Ru", "Ru", "Ru", "Ru", "Ru", "Ru", "Ru", "Ru", "Ru", "Ru", "Ru", "Ru", "Ru", "Ru", "Ru", "Ru", "Ru", "Ru", "Ru", "Ru", "Ru", "Ru", "Ru", "Ru", "Ru", "Ru", "Ru", "Ru", "Ru", "Ru", "Ru", "Ru", "Ru", "Ru", "Ru", "Ru", "Ru"], "cell": [[8.5232, 0.0, 0.0], [0.0, 7.153318, 0.0], [1.70464, 0.0, 19.963102]], "positions": [[2.776011, 2.467743, 15.39918], [4.81435, 0.773659, 15.719902], [2.808859, 4.809463, 16.422258], [4.910156, 3.308868, 16.615351], [2.728512, 0.270566, 17.133561], [4.891483, 5.930057, 17.470215], [2.756211, 2.788362, 18.078582], [4.881137, 1.284975, 18.338855], [2.767071, 5.379304, 18.95498], [4.892705, 3.832356, 19.229319], [2.755168, 0.773532, 19.828741], [3.191268, 6.391709, 0.158224], [1.053731, 3.332886, 0.757645], [3.179365, 1.785938, 1.031984], [1.065299, 5.880266, 1.648109], [3.190225, 4.376879, 1.908382], [1.054953, 1.235184, 2.516749], [3.217925, 6.894676, 2.853404], [1.03628, 3.856374, 3.371614], [3.137577, 2.355778, 3.564706], [1.132086, 6.391582, 4.267062], [3.170425, 4.697498, 4.587784], [1.891945, 6.044402, 14.569336], [4.115206, 4.350318, 14.248614], [1.859097, 1.232805, 13.546257], [4.0194, 6.885527, 13.353165], [1.939445, 3.847225, 12.834955], [4.038073, 2.353398, 12.4983], [1.911745, 6.365021, 11.889934], [4.048419, 4.861634, 11.62966], [1.900885, 1.802645, 11.013536], [4.036851, 0.255697, 10.739197], [1.912788, 4.350191, 10.139775], [4.033648, 2.81505, 9.847189], [1.909585, 6.909545, 9.247768], [4.045551, 5.362597, 8.973429], [1.898017, 2.303607, 8.357304], [4.034691, 0.800221, 8.097031], [1.908363, 4.811843, 7.488664], [4.006992, 3.318017, 7.15201], [1.927036, 0.279715, 6.6338], [4.087339, 5.932437, 6.440707], [1.83123, 2.814923, 5.738351], [4.054491, 1.120839, 5.417629], [7.037611, 2.467743, 15.39918], [9.07595, 0.773659, 15.719902], [7.070459, 4.809463, 16.422258], [9.171756, 3.308868, 16.615351], [6.990112, 0.270566, 17.133561], [9.153083, 5.930057, 17.470215], [7.017811, 2.788362, 18.078582], [9.142737, 1.284975, 18.338855], [7.028671, 5.379304, 18.95498], [9.154305, 3.832356, 19.229319], [7.016768, 0.773532, 19.828741], [7.452868, 6.391709, 0.158224], [5.315331, 3.332886, 0.757645], [7.440965, 1.785938, 1.031984], [5.326899, 5.880266, 1.648109], [7.451825, 4.376879, 1.908382], [5.316553, 1.235184, 2.516749], [7.479525, 6.894676, 2.853404], [5.29788, 3.856374, 3.371614], [7.399177, 2.355778, 3.564706], [5.393686, 6.391582, 4.267062], [7.432025, 4.697498, 4.587784], [6.153545, 6.044402, 14.569336], [8.376806, 4.350318, 14.248614], [6.120697, 1.232805, 13.546257], [8.281, 6.885527, 13.353165], [6.201045, 3.847225, 12.834955], [8.299673, 2.353398, 12.4983], [6.173345, 6.365021, 11.889934], [8.310019, 4.861634, 11.62966], [6.162485, 1.802645, 11.013536], [8.298451, 0.255697, 10.739197], [6.174388, 4.350191, 10.139775], [8.295248, 2.81505, 9.847189], [6.171185, 6.909545, 9.247768], [8.307151, 5.362597, 8.973429], [6.159617, 2.303607, 8.357304], [8.296291, 0.800221, 8.097031], [6.169963, 4.811843, 7.488664], [8.268592, 3.318017, 7.15201], [6.188636, 0.279715, 6.6338], [8.348939, 5.932437, 6.440707], [6.09283, 2.814923, 5.738351], [8.316091, 1.120839, 5.417629]]}, "relaxed_by_dft_angstrom": {"symbols": ["Ru", "Ru", "Ru", "Ru", "Ru", "Ru", "Ru", "Ru", "Ru", "Ru", "Ru", "Ru", "Ru", "Ru", "Ru", "Ru", "Ru", "Ru", "Ru", "Ru", "Ru", "Ru", "Ru", "Ru", "Ru", "Ru", "Ru", "Ru", "Ru", "Ru", "Ru", "Ru", "Ru", "Ru", "Ru", "Ru", "Ru", "Ru", "Ru", "Ru", "Ru", "Ru", "Ru", "Ru", "Ru", "Ru", "Ru", "Ru", "Ru", "Ru", "Ru", "Ru", "Ru", "Ru", "Ru", "Ru", "Ru", "Ru", "Ru", "Ru", "Ru", "Ru", "Ru", "Ru", "Ru", "Ru", "Ru", "Ru", "Ru", "Ru", "Ru", "Ru", "Ru", "Ru", "Ru", "Ru", "Ru", "Ru", "Ru", "Ru", "Ru", "Ru", "Ru", "Ru", "Ru", "Ru", "Ru", "Ru"], "cell": [[8.5232, 0.0, 0.0], [0.0, 7.153318, 0.0], [1.70464, 0.0, 19.963102]], "positions": [[2.792939, 2.470579, 15.385663], [4.820038, 0.774963, 15.722525], [2.79721, 4.809615, 16.422747], [4.915034, 3.316141, 16.624051], [2.727698, 0.266132, 17.116726], [4.895806, 5.927528, 17.459346], [2.752251, 2.7919, 18.072593], [4.882865, 1.288611, 18.333454], [2.772863, 5.387952, 18.953972], [4.893718, 3.840813, 19.221853], [2.755332, 0.76991, 19.826138], [3.191104, 6.395331, 0.160826], [1.052719, 3.324428, 0.765111], [3.173573, 1.777289, 1.032992], [1.063571, 5.87663, 1.65351], [3.194185, 4.373341, 1.914371], [1.05063, 1.237713, 2.527618], [3.218738, 6.89911, 2.870238], [1.031402, 3.849101, 3.362913], [3.149226, 2.355627, 3.564217], [1.126398, 6.390279, 4.264439], [3.153497, 4.694662, 4.601301], [1.875017, 6.047238, 14.582852], [4.109518, 4.351622, 14.24599], [1.870746, 1.232956, 13.545768], [4.014522, 6.8928, 13.344464], [1.940258, 3.842791, 12.851789], [4.03375, 2.350869, 12.509169], [1.915705, 6.368559, 11.895922], [4.046691, 4.86527, 11.635061], [1.895093, 1.811293, 11.014543], [4.035839, 0.264154, 10.746662], [1.912624, 4.346569, 10.142377], [4.033812, 2.818672, 9.844587], [1.910598, 6.901087, 9.240302], [4.051343, 5.353948, 8.972421], [1.899745, 2.299971, 8.351903], [4.030731, 0.796682, 8.091042], [1.912686, 4.814372, 7.477795], [4.006178, 3.322451, 7.135175], [1.931914, 0.272442, 6.6425], [4.07569, 5.932286, 6.441196], [1.836918, 2.81362, 5.740974], [4.071419, 1.118003, 5.404112], [7.054539, 2.470579, 15.385663], [9.081638, 0.774963, 15.722525], [7.05881, 4.809615, 16.422747], [9.176634, 3.316141, 16.624051], [6.989298, 0.266132, 17.116726], [9.157406, 5.927528, 17.459346], [7.013851, 2.7919, 18.072593], [9.144465, 1.288611, 18.333454], [7.034463, 5.387952, 18.953972], [9.155318, 3.840813, 19.221853], [7.016932, 0.76991, 19.826138], [7.452704, 6.395331, 0.160826], [5.314319, 3.324428, 0.765111], [7.435173, 1.777289, 1.032992], [5.325171, 5.87663, 1.65351], [7.455785, 4.373341, 1.914371], [5.31223, 1.237713, 2.527618], [7.480338, 6.89911, 2.870238], [5.293002, 3.849101, 3.362913], [7.410826, 2.355627, 3.564217], [5.387998, 6.390279, 4.264439], [7.415097, 4.694662, 4.601301], [6.136617, 6.047238, 14.582852], [8.371118, 4.351622, 14.24599], [6.132346, 1.232956, 13.545768], [8.276122, 6.8928, 13.344464], [6.201858, 3.842791, 12.851789], [8.29535, 2.350869, 12.509169], [6.177305, 6.368559, 11.895922], [8.308291, 4.86527, 11.635061], [6.156693, 1.811293, 11.014543], [8.297439, 0.264154, 10.746662], [6.174224, 4.346569, 10.142377], [8.295412, 2.818672, 9.844587], [6.172198, 6.901087, 9.240302], [8.312943, 5.353948, 8.972421], [6.161345, 2.299971, 8.351903], [8.292331, 0.796682, 8.091042], [6.174286, 4.814372, 7.477795], [8.267778, 3.322451, 7.135175], [6.193514, 0.272442, 6.6425], [8.33729, 5.932286, 6.441196], [6.098518, 2.81362, 5.740974], [8.333019, 1.118003, 5.404112]]}}, {"cell": "Σ7(21-30) tilt boundary with one Pd", "site": "in place of one Ru, 0.1 Å from site 2, 10 neighbours at 2.61–2.83 Å and the next at 3.61", "energy_from_the_grain_eV": -0.605, "k_mesh": [4, 5, 2], "energy_eV": -519462.2923907876, "stress_GPa": [[-2.0569, -0.0648, 0.2642], [-0.0648, -1.523, 0.2263], [0.2642, 0.2263, -0.5979]], "total_site_moment_bohr_magnetons": 0.0, "start_made_by": "relaxation in the learned potential PET-OMat", "start_angstrom": {"symbols": ["Ru", "Ru", "Ru", "Ru", "Ru", "Ru", "Ru", "Ru", "Ru", "Ru", "Ru", "Ru", "Ru", "Ru", "Ru", "Ru", "Ru", "Ru", "Ru", "Ru", "Ru", "Ru", "Ru", "Ru", "Ru", "Ru", "Ru", "Ru", "Ru", "Ru", "Ru", "Ru", "Ru", "Ru", "Ru", "Ru", "Ru", "Ru", "Ru", "Ru", "Ru", "Ru", "Pd", "Ru", "Ru", "Ru", "Ru", "Ru", "Ru", "Ru", "Ru", "Ru", "Ru", "Ru", "Ru", "Ru", "Ru", "Ru", "Ru", "Ru", "Ru", "Ru", "Ru", "Ru", "Ru", "Ru", "Ru", "Ru", "Ru", "Ru", "Ru", "Ru", "Ru", "Ru", "Ru", "Ru", "Ru", "Ru", "Ru", "Ru", "Ru", "Ru", "Ru", "Ru", "Ru", "Ru", "Ru", "Ru"], "cell": [[8.5232, 0.0, 0.0], [0.0, 7.153318, 0.0], [1.70464, 0.0, 19.963102]], "positions": [[2.802689, 2.475627, 15.385344], [4.825959, 0.785721, 15.728948], [2.81061, 4.816241, 16.427079], [4.927014, 3.325001, 16.623406], [2.739002, 0.274399, 17.120747], [4.909558, 5.937008, 17.459604], [2.76566, 2.800423, 18.069396], [4.896988, 1.300005, 18.333779], [2.787214, 5.399318, 18.954292], [4.908998, 3.850973, 19.218345], [2.772408, 0.783599, 19.826498], [3.2055, 6.408187, 0.161273], [1.068378, 3.336538, 0.759375], [3.193541, 1.792111, 1.034036], [1.079325, 5.885977, 1.654245], [3.216733, 4.384178, 1.894817], [1.074407, 1.250615, 2.522319], [3.233508, 6.906461, 2.8743], [1.050533, 3.867383, 3.332876], [3.19466, 2.374202, 3.566049], [1.129433, 6.415498, 4.270792], [3.181004, 4.748083, 4.562561], [1.863012, 6.045295, 14.594774], [4.103394, 4.356359, 14.25013], [1.861086, 1.2297, 13.554632], [4.002327, 6.893099, 13.355924], [1.929865, 3.838167, 12.863577], [4.021219, 2.347486, 12.523236], [1.903192, 6.365602, 11.909053], [4.034191, 4.861557, 11.64882], [1.881176, 1.814879, 11.018407], [4.020752, 0.260568, 10.758519], [1.897387, 4.341621, 10.156309], [4.021526, 2.811766, 9.85591], [1.895048, 6.881664, 9.250814], [4.043948, 5.350267, 8.993571], [1.884733, 2.285517, 8.380419], [4.013174, 0.787626, 8.098765], [1.898307, 4.841398, 7.52454], [4.006066, 3.321195, 7.170137], [1.906301, 0.240057, 6.659352], [4.061602, 5.89845, 6.45225], [1.802259, 2.803981, 5.716541], [4.057143, 1.09231, 5.395984], [7.06497, 2.474499, 15.385548], [9.08865, 0.78533, 15.729641], [7.0721, 4.815809, 16.426306], [9.188617, 3.324837, 16.62419], [7.000985, 0.274112, 17.119544], [9.171367, 5.936608, 17.459689], [7.02745, 2.800565, 18.069346], [9.15861, 1.299588, 18.335629], [7.049518, 5.399348, 18.953075], [9.171011, 3.850805, 19.218736], [7.032361, 0.780939, 19.826162], [7.469057, 6.407361, 0.161893], [5.33397, 3.333924, 0.757594], [7.452596, 1.788915, 1.034705], [5.343062, 5.889546, 1.650185], [7.467746, 4.383585, 1.903254], [5.333771, 1.248012, 2.522678], [7.494429, 6.909336, 2.871187], [5.31587, 3.860478, 3.352763], [7.43513, 2.363868, 3.572549], [5.393963, 6.402109, 4.270621], [7.43196, 4.703555, 4.585601], [6.124065, 6.046509, 14.595601], [8.365978, 4.355755, 14.250571], [6.123162, 1.230702, 13.554026], [8.265115, 6.89244, 13.357016], [6.191668, 3.837981, 12.865042], [8.285488, 2.347165, 12.5235], [6.164563, 6.365929, 11.910996], [8.295341, 4.861514, 11.649], [6.142463, 1.807485, 11.026812], [8.284386, 0.260002, 10.760159], [6.158781, 4.339784, 10.162201], [8.277633, 2.811901, 9.856245], [6.154463, 6.898762, 9.255501], [8.287533, 5.350455, 8.994722], [6.144284, 2.289287, 8.364514], [8.273405, 0.786425, 8.10712], [6.157072, 4.809072, 7.500845], [8.231714, 3.316378, 7.172433], [6.170776, 0.257795, 6.655261], [8.31513, 5.906282, 6.455835], [6.084242, 2.823982, 5.743529], [8.273608, 1.088512, 5.432067]]}, "relaxed_by_dft_angstrom": {"symbols": ["Ru", "Ru", "Ru", "Ru", "Ru", "Ru", "Ru", "Ru", "Ru", "Ru", "Ru", "Ru", "Ru", "Ru", "Ru", "Ru", "Ru", "Ru", "Ru", "Ru", "Ru", "Ru", "Ru", "Ru", "Ru", "Ru", "Ru", "Ru", "Ru", "Ru", "Ru", "Ru", "Ru", "Ru", "Ru", "Ru", "Ru", "Ru", "Ru", "Ru", "Ru", "Ru", "Pd", "Ru", "Ru", "Ru", "Ru", "Ru", "Ru", "Ru", "Ru", "Ru", "Ru", "Ru", "Ru", "Ru", "Ru", "Ru", "Ru", "Ru", "Ru", "Ru", "Ru", "Ru", "Ru", "Ru", "Ru", "Ru", "Ru", "Ru", "Ru", "Ru", "Ru", "Ru", "Ru", "Ru", "Ru", "Ru", "Ru", "Ru", "Ru", "Ru", "Ru", "Ru", "Ru", "Ru", "Ru", "Ru"], "cell": [[8.5232, 0.0, 0.0], [0.0, 7.153318, 0.0], [1.70464, 0.0, 19.963102]], "positions": [[2.802334, 2.473328, 15.387014], [4.830413, 0.787212, 15.728931], [2.815432, 4.816466, 16.428693], [4.928779, 3.325235, 16.620694], [2.742827, 0.273363, 17.118912], [4.913133, 5.9377, 17.455457], [2.770308, 2.801265, 18.070358], [4.901957, 1.300221, 18.330097], [2.794753, 5.400806, 18.954333], [4.914275, 3.851156, 19.216761], [2.778165, 0.784856, 19.824846], [3.21318, 6.409462, 0.161017], [1.07787, 3.337278, 0.757795], [3.197017, 1.793267, 1.031335], [1.085808, 5.884592, 1.655288], [3.223072, 4.386647, 1.891303], [1.086347, 1.248588, 2.513101], [3.237841, 6.907031, 2.865544], [1.063007, 3.863772, 3.340017], [3.212808, 2.368404, 3.556183], [1.139204, 6.418158, 4.274033], [3.198989, 4.739229, 4.558411], [1.864351, 6.044054, 14.594292], [4.101078, 4.358159, 14.250448], [1.854317, 1.231143, 13.554821], [4.000432, 6.892945, 13.356843], [1.927006, 3.837491, 12.863736], [4.017797, 2.349206, 12.528537], [1.899601, 6.366653, 11.910732], [4.026861, 4.864508, 11.651386], [1.874568, 1.814998, 11.022154], [4.016304, 0.260279, 10.757611], [1.891351, 4.340971, 10.157239], [4.015099, 2.808883, 9.855096], [1.888211, 6.880141, 9.248017], [4.037743, 5.352667, 8.99461], [1.874331, 2.294054, 8.387298], [4.003109, 0.791465, 8.103973], [1.889948, 4.826956, 7.538661], [4.000505, 3.316763, 7.176156], [1.8927, 0.24997, 6.657662], [4.050302, 5.903988, 6.453005], [1.793644, 2.797452, 5.71329], [4.039023, 1.096347, 5.41267], [7.064036, 2.473434, 15.385883], [9.092267, 0.786385, 15.730229], [7.077809, 4.816832, 16.427461], [9.189798, 3.323927, 16.622416], [7.005499, 0.27313, 17.117882], [9.174918, 5.936781, 17.457412], [7.03126, 2.80102, 18.069416], [9.163908, 1.29999, 18.333603], [7.056822, 5.400897, 18.952568], [9.176441, 3.850044, 19.217597], [7.038202, 0.782559, 19.82525], [7.476473, 6.408316, 0.161155], [5.342805, 3.333692, 0.754822], [7.459944, 1.790881, 1.032644], [5.35081, 5.889227, 1.647338], [7.47769, 4.386277, 1.902426], [5.346151, 1.24763, 2.510619], [7.500085, 6.910257, 2.868903], [5.325159, 3.862195, 3.347405], [7.449808, 2.367854, 3.568181], [5.39082, 6.412943, 4.271154], [7.443213, 4.707105, 4.57666], [6.123901, 6.044998, 14.595525], [8.365057, 4.355898, 14.249778], [6.118801, 1.229239, 13.553426], [8.264572, 6.890492, 13.358357], [6.188366, 3.838064, 12.867211], [8.280481, 2.347684, 12.524495], [6.160843, 6.363746, 11.911593], [8.289291, 4.863352, 11.650973], [6.135318, 1.8093, 11.029684], [8.279576, 0.259501, 10.760437], [6.152083, 4.338754, 10.162466], [8.272468, 2.808728, 9.85713], [6.147604, 6.899243, 9.255909], [8.280298, 5.350468, 8.995681], [6.134775, 2.2865, 8.365517], [8.268, 0.786737, 8.114021], [6.145313, 4.809548, 7.504611], [8.217022, 3.311718, 7.179323], [6.159841, 0.259157, 6.65775], [8.31795, 5.895858, 6.459218], [6.08189, 2.829249, 5.735813], [8.245727, 1.076616, 5.437337]]}}, {"cell": "Σ7(21-30) tilt boundary with one Pd", "site": "in place of one Ru, 0.0 Å from site 1, 10 neighbours at 2.46–2.70 Å and the next at 3.61", "energy_from_the_grain_eV": -0.248, "k_mesh": [4, 5, 2], "energy_eV": -519461.9404959497, "stress_GPa": [[-2.209, 0.0021, -0.0872], [0.0021, -1.6307, -0.098], [-0.0872, -0.098, -0.1776]], "total_site_moment_bohr_magnetons": 0.0, "start_made_by": "relaxation in the learned potential PET-OMat", "start_angstrom": {"symbols": ["Ru", "Ru", "Pd", "Ru", "Ru", "Ru", "Ru", "Ru", "Ru", "Ru", "Ru", "Ru", "Ru", "Ru", "Ru", "Ru", "Ru", "Ru", "Ru", "Ru", "Ru", "Ru", "Ru", "Ru", "Ru", "Ru", "Ru", "Ru", "Ru", "Ru", "Ru", "Ru", "Ru", "Ru", "Ru", "Ru", "Ru", "Ru", "Ru", "Ru", "Ru", "Ru", "Ru", "Ru", "Ru", "Ru", "Ru", "Ru", "Ru", "Ru", "Ru", "Ru", "Ru", "Ru", "Ru", "Ru", "Ru", "Ru", "Ru", "Ru", "Ru", "Ru", "Ru", "Ru", "Ru", "Ru", "Ru", "Ru", "Ru", "Ru", "Ru", "Ru", "Ru", "Ru", "Ru", "Ru", "Ru", "Ru", "Ru", "Ru", "Ru", "Ru", "Ru", "Ru", "Ru", "Ru", "Ru", "Ru"], "cell": [[8.5232, 0.0, 0.0], [0.0, 7.153318, 0.0], [1.70464, 0.0, 19.963102]], "positions": [[2.794258, 2.476772, 15.365883], [4.814005, 0.77225, 15.733119], [2.800908, 4.825924, 16.464391], [4.934702, 3.310936, 16.621087], [2.725569, 0.283634, 17.131272], [4.928706, 5.9419, 17.475845], [2.756099, 2.765752, 18.088426], [4.892077, 1.292851, 18.345443], [2.77085, 5.404614, 18.997107], [4.893576, 3.844598, 19.221885], [2.756499, 0.777795, 19.82862], [3.19741, 6.403005, 0.17299], [1.054721, 3.328447, 0.769302], [3.176765, 1.782584, 1.041812], [1.065415, 5.878226, 1.654512], [3.197436, 4.37499, 1.920072], [1.053287, 1.240309, 2.534924], [3.218962, 6.902049, 2.878692], [1.033191, 3.854109, 3.367653], [3.149104, 2.359035, 3.57115], [1.129855, 6.394043, 4.274451], [3.154784, 4.697616, 4.607657], [1.852008, 6.076088, 14.561623], [4.120855, 4.330184, 14.244075], [1.876628, 1.229212, 13.551661], [4.013074, 6.884789, 13.352178], [1.937183, 3.84533, 12.856423], [4.032135, 2.351794, 12.504539], [1.913577, 6.368836, 11.902147], [4.045223, 4.862407, 11.63871], [1.893106, 1.811812, 11.019478], [4.032941, 0.264039, 10.751676], [1.91137, 4.349637, 10.14597], [4.03136, 2.819833, 9.848427], [1.909212, 6.903729, 9.242372], [4.04946, 5.355071, 8.97617], [1.898625, 2.302017, 8.355161], [4.029147, 0.799858, 8.095485], [1.912007, 4.817563, 7.482177], [4.005183, 3.324857, 7.140224], [1.930775, 0.27557, 6.646603], [4.074058, 5.935575, 6.446166], [1.836565, 2.816693, 5.745915], [4.071724, 1.121155, 5.410483], [7.050175, 2.471064, 15.388836], [9.069551, 0.75731, 15.735968], [7.066675, 4.815606, 16.422534], [9.166504, 3.302479, 16.614954], [6.990274, 0.275106, 17.128348], [9.144552, 5.939963, 17.480884], [7.018488, 2.796475, 18.07583], [9.138142, 1.292859, 18.342885], [7.035501, 5.391495, 18.965607], [9.159708, 3.844102, 19.222354], [7.019389, 0.776514, 19.838757], [7.449592, 6.403173, 0.175516], [5.316009, 3.330356, 0.767894], [7.435292, 1.783181, 1.042819], [5.326551, 5.880155, 1.662588], [7.455885, 4.374976, 1.919922], [5.314559, 1.240988, 2.539058], [7.484269, 6.902121, 2.878935], [5.294839, 3.851421, 3.368571], [7.413434, 2.359361, 3.571662], [5.389625, 6.393272, 4.271871], [7.416617, 4.698149, 4.607869], [6.135636, 6.048458, 14.58495], [8.362268, 4.35424, 14.244008], [6.126749, 1.234518, 13.550973], [8.271789, 6.899713, 13.343945], [6.197615, 3.843701, 12.848467], [8.294718, 2.351461, 12.513809], [6.174761, 6.369458, 11.898006], [8.306195, 4.865362, 11.636822], [6.154766, 1.811563, 11.016582], [8.295932, 0.265639, 10.7499], [6.172255, 4.348086, 10.145094], [8.294443, 2.820919, 9.849333], [6.169926, 6.902928, 9.243736], [8.311654, 5.356272, 8.975865], [6.16022, 2.302114, 8.355779], [8.290857, 0.800109, 8.096043], [6.173472, 4.817261, 7.48174], [8.266911, 3.324793, 7.141176], [6.192473, 0.27549, 6.647027], [8.334723, 5.935651, 6.447164], [6.098694, 2.816651, 5.746079], [8.332827, 1.121361, 5.41153]]}, "relaxed_by_dft_angstrom": {"symbols": ["Ru", "Ru", "Pd", "Ru", "Ru", "Ru", "Ru", "Ru", "Ru", "Ru", "Ru", "Ru", "Ru", "Ru", "Ru", "Ru", "Ru", "Ru", "Ru", "Ru", "Ru", "Ru", "Ru", "Ru", "Ru", "Ru", "Ru", "Ru", "Ru", "Ru", "Ru", "Ru", "Ru", "Ru", "Ru", "Ru", "Ru", "Ru", "Ru", "Ru", "Ru", "Ru", "Ru", "Ru", "Ru", "Ru", "Ru", "Ru", "Ru", "Ru", "Ru", "Ru", "Ru", "Ru", "Ru", "Ru", "Ru", "Ru", "Ru", "Ru", "Ru", "Ru", "Ru", "Ru", "Ru", "Ru", "Ru", "Ru", "Ru", "Ru", "Ru", "Ru", "Ru", "Ru", "Ru", "Ru", "Ru", "Ru", "Ru", "Ru", "Ru", "Ru", "Ru", "Ru", "Ru", "Ru", "Ru", "Ru"], "cell": [[8.5232, 0.0, 0.0], [0.0, 7.153318, 0.0], [1.70464, 0.0, 19.963102]], "positions": [[2.777548, 2.480409, 15.373158], [4.811357, 0.772335, 15.731058], [2.796295, 4.834759, 16.460482], [4.921776, 3.317859, 16.620691], [2.724402, 0.287028, 17.147202], [4.924885, 5.942581, 17.484413], [2.747701, 2.769472, 18.092759], [4.888209, 1.297922, 18.342957], [2.768164, 5.404774, 19.004223], [4.889012, 3.845787, 19.224566], [2.753792, 0.784836, 19.827116], [3.191916, 6.404266, 0.174402], [1.05232, 3.333433, 0.770813], [3.171818, 1.785179, 1.044198], [1.060818, 5.876872, 1.653441], [3.19446, 4.377555, 1.918681], [1.049562, 1.240916, 2.540782], [3.216107, 6.90135, 2.880571], [1.032378, 3.855223, 3.36874], [3.148879, 2.360881, 3.571532], [1.128522, 6.395027, 4.272839], [3.155493, 4.699073, 4.605306], [1.864149, 6.076026, 14.549335], [4.129092, 4.322646, 14.242329], [1.884033, 1.228213, 13.553349], [4.017651, 6.876362, 13.353307], [1.944439, 3.846759, 12.85516], [4.039897, 2.348912, 12.494207], [1.919209, 6.36778, 11.895263], [4.05085, 4.858564, 11.633546], [1.894864, 1.809557, 11.018199], [4.039408, 0.261374, 10.747683], [1.915141, 4.348213, 10.146556], [4.033864, 2.816511, 9.845057], [1.91181, 6.902976, 9.24116], [4.053992, 5.351746, 8.976505], [1.90155, 2.298017, 8.354293], [4.032085, 0.796516, 8.094691], [1.913818, 4.814111, 7.481463], [4.00752, 3.32222, 7.138467], [1.931904, 0.272967, 6.64603], [4.078605, 5.932717, 6.447123], [1.836823, 2.815936, 5.746293], [4.068771, 1.120083, 5.411435], [7.045057, 2.473259, 15.386814], [9.075367, 0.747666, 15.737934], [7.067148, 4.823497, 16.425586], [9.155716, 3.30641, 16.618334], [6.986396, 0.277675, 17.125603], [9.133342, 5.942384, 17.49851], [7.011382, 2.799736, 18.07317], [9.13193, 1.296154, 18.342677], [7.03242, 5.394392, 18.971873], [9.153352, 3.842125, 19.227556], [7.014362, 0.779532, 19.836807], [7.447183, 6.405677, 0.177995], [5.312546, 3.332136, 0.766928], [7.431178, 1.785725, 1.044149], [5.322931, 5.880572, 1.662932], [7.452253, 4.377741, 1.91978], [5.311392, 1.241809, 2.541696], [7.48099, 6.901233, 2.882378], [5.293842, 3.852408, 3.36942], [7.411072, 2.36032, 3.571656], [5.387018, 6.393116, 4.270644], [7.417632, 4.698643, 4.605407], [6.146434, 6.04648, 14.575194], [8.368686, 4.356608, 14.242853], [6.123518, 1.232649, 13.546628], [8.278503, 6.900783, 13.340706], [6.203302, 3.845019, 12.851861], [8.302477, 2.351976, 12.51449], [6.179167, 6.36785, 11.893621], [8.310762, 4.864689, 11.635777], [6.158944, 1.808944, 11.014007], [8.300875, 0.265034, 10.746986], [6.177645, 4.34479, 10.143635], [8.297568, 2.817939, 9.847038], [6.172695, 6.90089, 9.242847], [8.315956, 5.355334, 8.976188], [6.163592, 2.29896, 8.354957], [8.293048, 0.797494, 8.094886], [6.175775, 4.814078, 7.48211], [8.269368, 3.322541, 7.141765], [6.192625, 0.273481, 6.645707], [8.338382, 5.933104, 6.446933], [6.099266, 2.815479, 5.746207], [8.330924, 1.121288, 5.412021]]}}, {"cell": "Σ7(21-30) tilt boundary with one Pd", "site": "in place of one Ru, 0.1 Å from site 3, 11 neighbours at 2.45–3.19 Å and the next at 3.61", "energy_from_the_grain_eV": -0.199, "k_mesh": [4, 5, 2], "energy_eV": -519461.8894003619, "stress_GPa": [[-2.2713, 0.018, -0.1662], [0.018, -1.602, -0.0595], [-0.1662, -0.0595, -0.3256]], "total_site_moment_bohr_magnetons": 0.0, "start_made_by": "relaxation in the learned potential PET-OMat", "start_angstrom": {"symbols": ["Ru", "Ru", "Ru", "Ru", "Ru", "Ru", "Ru", "Ru", "Ru", "Ru", "Ru", "Ru", "Ru", "Ru", "Ru", "Ru", "Ru", "Ru", "Ru", "Ru", "Ru", "Ru", "Ru", "Ru", "Ru", "Ru", "Ru", "Ru", "Ru", "Ru", "Ru", "Ru", "Ru", "Ru", "Ru", "Ru", "Ru", "Ru", "Ru", "Ru", "Ru", "Ru", "Ru", "Ru", "Ru", "Ru", "Ru", "Ru", "Ru", "Ru", "Ru", "Ru", "Ru", "Ru", "Ru", "Ru", "Ru", "Ru", "Ru", "Ru", "Ru", "Ru", "Ru", "Ru", "Ru", "Pd", "Ru", "Ru", "Ru", "Ru", "Ru", "Ru", "Ru", "Ru", "Ru", "Ru", "Ru", "Ru", "Ru", "Ru", "Ru", "Ru", "Ru", "Ru", "Ru", "Ru", "Ru", "Ru"], "cell": [[8.5232, 0.0, 0.0], [0.0, 7.153318, 0.0], [1.70464, 0.0, 19.963102]], "positions": [[2.79187, 2.473653, 15.390598], [4.817142, 0.778611, 15.725626], [2.793771, 4.81012, 16.427602], [4.912558, 3.317977, 16.628551], [2.723528, 0.268805, 17.119702], [4.891989, 5.929995, 17.460725], [2.746072, 2.793669, 18.075684], [4.877551, 1.290904, 18.334989], [2.767898, 5.391117, 18.956395], [4.887197, 3.843617, 19.221648], [2.751201, 0.769957, 19.826967], [3.183542, 6.395173, 0.165666], [1.051484, 3.32442, 0.765373], [3.166045, 1.77937, 1.031186], [1.054967, 5.878814, 1.657747], [3.183243, 4.373447, 1.916902], [1.050665, 1.243087, 2.528254], [3.209755, 6.904721, 2.873603], [1.050572, 3.847291, 3.362524], [3.14474, 2.353949, 3.575151], [1.132889, 6.39781, 4.271376], [3.153495, 4.698296, 4.608275], [1.876755, 6.050882, 14.590335], [4.112182, 4.354285, 14.254562], [1.874579, 1.234132, 13.552695], [4.017748, 6.893672, 13.352837], [1.944015, 3.843786, 12.863159], [4.03857, 2.352547, 12.518772], [1.920569, 6.369747, 11.905404], [4.052701, 4.865158, 11.645417], [1.899915, 1.813366, 11.024703], [4.042631, 0.265376, 10.757867], [1.920452, 4.347536, 10.154942], [4.040593, 2.820353, 9.856175], [1.91907, 6.902586, 9.254007], [4.05748, 5.355127, 8.98506], [1.910589, 2.299143, 8.365379], [4.037021, 0.798425, 8.105973], [1.92485, 4.812983, 7.49486], [4.018132, 3.325527, 7.144974], [1.940452, 0.276488, 6.654589], [4.080763, 5.933315, 6.453812], [1.841426, 2.815944, 5.757139], [4.06578, 1.127728, 5.423973], [7.052448, 2.473642, 15.389887], [9.078788, 0.778366, 15.726248], [7.056444, 4.810007, 16.427206], [9.174334, 3.317992, 16.625769], [6.985448, 0.268449, 17.118373], [9.153933, 5.929297, 17.460964], [7.010488, 2.793534, 18.075289], [9.13946, 1.291142, 18.33854], [7.027258, 5.3908, 18.954588], [9.150719, 3.84515, 19.229669], [7.007571, 0.769857, 19.82552], [7.445818, 6.398048, 0.161323], [5.302154, 3.324755, 0.759125], [7.42866, 1.775993, 1.032357], [5.315487, 5.872898, 1.655495], [7.447585, 4.358715, 1.88771], [5.296552, 1.243274, 2.51653], [7.466002, 6.941076, 2.852428], [5.266623, 3.840188, 3.352173], [7.394534, 2.346512, 3.568987], [5.350218, 6.41577, 4.261605], [7.393644, 4.761333, 4.579335], [6.13846, 6.050988, 14.589674], [8.372643, 4.355069, 14.254619], [6.135374, 1.233896, 13.551385], [8.278965, 6.893826, 13.351966], [6.205818, 3.843572, 12.861231], [8.299742, 2.352515, 12.521233], [6.182218, 6.369408, 11.903844], [8.313692, 4.865435, 11.645277], [6.163344, 1.813943, 11.021702], [8.30255, 0.266871, 10.757063], [6.180189, 4.347792, 10.150659], [8.302596, 2.821083, 9.854126], [6.178557, 6.899906, 9.247368], [8.3229, 5.35564, 8.98636], [6.167263, 2.297663, 8.364405], [8.299029, 0.791765, 8.097185], [6.18617, 4.81279, 7.49229], [8.276759, 3.324983, 7.170408], [6.194428, 0.278156, 6.648746], [8.365232, 5.953713, 6.476463], [6.116123, 2.776196, 5.727504], [8.344244, 1.128436, 5.421828]]}, "relaxed_by_dft_angstrom": {"symbols": ["Ru", "Ru", "Ru", "Ru", "Ru", "Ru", "Ru", "Ru", "Ru", "Ru", "Ru", "Ru", "Ru", "Ru", "Ru", "Ru", "Ru", "Ru", "Ru", "Ru", "Ru", "Ru", "Ru", "Ru", "Ru", "Ru", "Ru", "Ru", "Ru", "Ru", "Ru", "Ru", "Ru", "Ru", "Ru", "Ru", "Ru", "Ru", "Ru", "Ru", "Ru", "Ru", "Ru", "Ru", "Ru", "Ru", "Ru", "Ru", "Ru", "Ru", "Ru", "Ru", "Ru", "Ru", "Ru", "Ru", "Ru", "Ru", "Ru", "Ru", "Ru", "Ru", "Ru", "Ru", "Ru", "Pd", "Ru", "Ru", "Ru", "Ru", "Ru", "Ru", "Ru", "Ru", "Ru", "Ru", "Ru", "Ru", "Ru", "Ru", "Ru", "Ru", "Ru", "Ru", "Ru", "Ru", "Ru", "Ru"], "cell": [[8.5232, 0.0, 0.0], [0.0, 7.153318, 0.0], [1.70464, 0.0, 19.963102]], "positions": [[2.787837, 2.473631, 15.393413], [4.817747, 0.777853, 15.725739], [2.795579, 4.810752, 16.428554], [4.911083, 3.316931, 16.627149], [2.726029, 0.270221, 17.121228], [4.893637, 5.931114, 17.459462], [2.748046, 2.79324, 18.077651], [4.880708, 1.291709, 18.334263], [2.773342, 5.39168, 18.955505], [4.891606, 3.842511, 19.222184], [2.755047, 0.76887, 19.827396], [3.189656, 6.392278, 0.164959], [1.055681, 3.325268, 0.759919], [3.170182, 1.77971, 1.028459], [1.060434, 5.876072, 1.656613], [3.186882, 4.372277, 1.907313], [1.057496, 1.237171, 2.530112], [3.216235, 6.900471, 2.871934], [1.064122, 3.842195, 3.357189], [3.151739, 2.34766, 3.575603], [1.141244, 6.392488, 4.276725], [3.165585, 4.696683, 4.604916], [1.878363, 6.048965, 14.588553], [4.112127, 4.353173, 14.25388], [1.87394, 1.233841, 13.553105], [4.017663, 6.891961, 13.353992], [1.941454, 3.846865, 12.864264], [4.035646, 2.354667, 12.517243], [1.917528, 6.370657, 11.90441], [4.049395, 4.867246, 11.64545], [1.893811, 1.814942, 11.026138], [4.039146, 0.266935, 10.759322], [1.914948, 4.34859, 10.155468], [4.036104, 2.819979, 9.856923], [1.913191, 6.901434, 9.257835], [4.050871, 5.3558, 8.987079], [1.902775, 2.302828, 8.365394], [4.03021, 0.800188, 8.110219], [1.916159, 4.811191, 7.4947], [4.011766, 3.327909, 7.150484], [1.93254, 0.27473, 6.660484], [4.076997, 5.931272, 6.458364], [1.84442, 2.814589, 5.757728], [4.051516, 1.125293, 5.437535], [7.050504, 2.472538, 15.391164], [9.079865, 0.777494, 15.72676], [7.057787, 4.810012, 16.427615], [9.1733, 3.31698, 16.624468], [6.986987, 0.269741, 17.118691], [9.155324, 5.930428, 17.459112], [7.012044, 2.792769, 18.076373], [9.142366, 1.291413, 18.339535], [7.031763, 5.390492, 18.953621], [9.1529, 3.846694, 19.228454], [7.012218, 0.767998, 19.823463], [7.451105, 6.396376, 0.159304], [5.307703, 3.32339, 0.759086], [7.433489, 1.778684, 1.032471], [5.32555, 5.86815, 1.65617], [7.453742, 4.355641, 1.88375], [5.307263, 1.238526, 2.508926], [7.468572, 6.9346, 2.854659], [5.272347, 3.839309, 3.360323], [7.399498, 2.352272, 3.567821], [5.35539, 6.420956, 4.262458], [7.422964, 4.756052, 4.563135], [6.140753, 6.050659, 14.58813], [8.37204, 4.355555, 14.253898], [6.13159, 1.235106, 13.550876], [8.279242, 6.895125, 13.352197], [6.204102, 3.845496, 12.862104], [8.297862, 2.354443, 12.522696], [6.180056, 6.371227, 11.904187], [8.308637, 4.867792, 11.645118], [6.159296, 1.816463, 11.023753], [8.299391, 0.268057, 10.757287], [6.175446, 4.34954, 10.149152], [8.298573, 2.824901, 9.852642], [6.171587, 6.899679, 9.249996], [8.31735, 5.35723, 8.987674], [6.162235, 2.296921, 8.363776], [8.291608, 0.79917, 8.096554], [6.178187, 4.815858, 7.502361], [8.267803, 3.321513, 7.158965], [6.186196, 0.278634, 6.651594], [8.357762, 5.960035, 6.477781], [6.100032, 2.792086, 5.727544], [8.335995, 1.123503, 5.415136]]}}, {"cell": "clean (11-22) twin boundary", "k_mesh": [5, 5, 2], "energy_eV": -471251.61963105586, "stress_GPa": [[1.8758, 0.0, -0.0], [0.0, 1.0378, 0.0626], [-0.0, 0.0626, -0.0302]], "total_site_moment_bohr_magnetons": 0.0, "start_made_by": "relaxation in the learned potential PET-OMat", "start_angstrom": {"symbols": ["Ru", "Ru", "Ru", "Ru", "Ru", "Ru", "Ru", "Ru", "Ru", "Ru", "Ru", "Ru", "Ru", "Ru", "Ru", "Ru", "Ru", "Ru", "Ru", "Ru", "Ru", "Ru", "Ru", "Ru", "Ru", "Ru", "Ru", "Ru", "Ru", "Ru", "Ru", "Ru", "Ru", "Ru", "Ru", "Ru", "Ru", "Ru", "Ru", "Ru", "Ru", "Ru", "Ru", "Ru", "Ru", "Ru", "Ru", "Ru", "Ru", "Ru", "Ru", "Ru", "Ru", "Ru", "Ru", "Ru", "Ru", "Ru", "Ru", "Ru", "Ru", "Ru", "Ru", "Ru", "Ru", "Ru", "Ru", "Ru", "Ru", "Ru", "Ru", "Ru", "Ru", "Ru", "Ru", "Ru", "Ru", "Ru", "Ru", "Ru"], "cell": [[4.682946, 5.046903, -0.0], [-4.682946, 5.046903, -0.0], [0.0, -1.429956, 23.09771]], "positions": [[1.936356, 5.600171, 18.012226], [-1.932537, 3.076719, 18.012226], [-0.398132, -0.16113, 19.093845], [0.40195, 2.362321, 19.093845], [1.94678, 4.169196, 20.263036], [-1.942961, 1.645745, 20.263036], [-0.384989, 3.447389, 21.38852], [0.388808, 0.923937, 21.38852], [-2.73082, 2.715819, 22.542495], [2.734638, 5.239271, 22.542495], [-0.389347, 8.474634, 0.574299], [0.393165, 5.951182, 0.574299], [1.956483, 2.696162, 1.728274], [-1.952665, 5.219613, 1.728274], [-0.394693, 7.021257, 2.853759], [-4.284434, 4.497806, 2.853759], [-2.739604, 6.30468, 4.02295], [2.743423, 3.781229, 4.02295], [-0.405117, 5.590282, 5.104569], [0.408935, 8.113734, 5.104569], [-0.401537, 6.307587, 16.762403], [0.405355, 3.784136, 16.762403], [1.936608, 5.595296, 15.511534], [2.750156, 3.071845, 15.511534], [-0.398147, 4.881123, 14.43096], [0.401965, 2.357672, 14.43096], [1.9464, 4.161735, 13.259635], [-1.942581, 1.638284, 13.259635], [-0.386938, 3.440941, 12.138965], [0.390757, 5.964393, 12.138965], [1.954535, 2.702609, 10.977829], [2.73223, 5.22606, 10.977829], [-0.395073, 1.981815, 9.85716], [0.398891, 4.505266, 9.85716], [1.943326, 6.30933, 8.685835], [2.743438, 3.785878, 8.685835], [-0.404865, 5.595157, 7.605261], [0.408683, 3.071705, 7.605261], [1.939936, 4.882866, 6.354392], [-1.936118, 7.406317, 6.354392], [-2.74659, 5.600171, 18.012226], [2.750408, 3.076719, 18.012226], [-0.398132, 4.885773, 19.093845], [0.40195, 7.409224, 19.093845], [-2.736166, 4.169196, 20.263036], [-1.942961, 6.692647, 20.263036], [4.297956, 3.447389, 21.38852], [0.388808, 5.97084, 21.38852], [1.952126, 2.715819, 22.542495], [-1.948308, 5.239271, 22.542495], [-0.389347, 3.427731, 0.574299], [0.393165, 0.904279, 0.574299], [1.956483, 7.743064, 1.728274], [2.730281, 5.219613, 1.728274], [-0.394693, 1.974354, 2.853759], [0.398511, 4.497806, 2.853759], [1.943341, 6.30468, 4.02295], [-1.939523, 3.781229, 4.02295], [-0.405117, 0.54338, 5.104569], [0.408935, 3.066831, 5.104569], [-0.401537, 1.260684, 16.762403], [-4.277591, 3.784136, 16.762403], [-2.746338, 5.595296, 15.511534], [-1.93279, 3.071845, 15.511534], [-0.398147, -0.16578, 14.43096], [0.401965, 7.404574, 14.43096], [-2.736546, 4.161735, 13.259635], [-1.942581, 6.685187, 13.259635], [-0.386938, 8.487844, 12.138965], [0.390757, 0.91749, 12.138965], [-2.728411, 2.702609, 10.977829], [-1.950716, 5.22606, 10.977829], [-0.395073, 7.028718, 9.85716], [-4.284054, 4.505266, 9.85716], [-2.73962, 6.30933, 8.685835], [-1.939508, 3.785878, 8.685835], [-0.404865, 0.548254, 7.605261], [0.408683, 8.118608, 7.605261], [-2.743009, 4.882866, 6.354392], [-1.936118, 2.359414, 6.354392]]}, "relaxed_by_dft_angstrom": {"symbols": ["Ru", "Ru", "Ru", "Ru", "Ru", "Ru", "Ru", "Ru", "Ru", "Ru", "Ru", "Ru", "Ru", "Ru", "Ru", "Ru", "Ru", "Ru", "Ru", "Ru", "Ru", "Ru", "Ru", "Ru", "Ru", "Ru", "Ru", "Ru", "Ru", "Ru", "Ru", "Ru", "Ru", "Ru", "Ru", "Ru", "Ru", "Ru", "Ru", "Ru", "Ru", "Ru", "Ru", "Ru", "Ru", "Ru", "Ru", "Ru", "Ru", "Ru", "Ru", "Ru", "Ru", "Ru", "Ru", "Ru", "Ru", "Ru", "Ru", "Ru", "Ru", "Ru", "Ru", "Ru", "Ru", "Ru", "Ru", "Ru", "Ru", "Ru", "Ru", "Ru", "Ru", "Ru", "Ru", "Ru", "Ru", "Ru", "Ru", "Ru"], "cell": [[4.682946, 5.046903, 0.0], [-4.682946, 5.046903, 0.0], [0.0, -1.429956, 23.09771]], "positions": [[1.939258, 5.599033, 18.01309], [-1.93544, 3.075581, 18.01309], [-0.406529, -0.155664, 19.085657], [0.410347, 2.367787, 19.085657], [1.948109, 4.169616, 20.267463], [-1.94429, 1.646165, 20.267463], [-0.388038, 3.449269, 21.385978], [0.391856, 0.925818, 21.385978], [-2.73107, 2.711311, 22.546359], [2.734889, 5.234763, 22.546359], [-0.389597, 8.479142, 0.570435], [0.393416, 5.95569, 0.570435], [1.953435, 2.694281, 1.730817], [-1.949617, 5.217732, 1.730817], [-0.393364, 7.020837, 2.849332], [-4.285763, 4.497385, 2.849332], [-2.748002, 6.299214, 4.031138], [2.75182, 3.775763, 4.031138], [-0.402215, 5.59142, 5.103704], [0.406033, 8.114872, 5.103704], [-0.407131, 6.328487, 16.761617], [0.41095, 3.805036, 16.761617], [1.941139, 5.592477, 15.512982], [2.745625, 3.069026, 15.512982], [-0.407214, 4.881771, 14.439165], [0.411032, 2.35832, 14.439165], [1.949992, 4.158378, 13.253565], [-1.946174, 1.634926, 13.253565], [-0.389799, 3.446224, 12.144681], [0.393618, 5.969675, 12.144681], [1.951674, 2.697327, 10.972114], [2.735091, 5.220778, 10.972114], [-0.391481, 1.985172, 9.86323], [0.395299, 4.508624, 9.86323], [1.934259, 6.308682, 8.67763], [2.752505, 3.78523, 8.67763], [-0.400334, 5.597976, 7.603812], [0.404152, 3.074524, 7.603812], [1.934342, 4.861966, 6.355178], [-1.930523, 7.385417, 6.355178], [-2.743688, 5.599033, 18.01309], [2.747506, 3.075581, 18.01309], [-0.406529, 4.891239, 19.085657], [0.410347, 7.41469, 19.085657], [-2.734837, 4.169616, 20.267463], [-1.94429, 6.693068, 20.267463], [4.294908, 3.449269, 21.385978], [0.391856, 5.972721, 21.385978], [1.951876, 2.711311, 22.546359], [-1.948057, 5.234763, 22.546359], [-0.389597, 3.432239, 0.570435], [0.393416, 0.908787, 0.570435], [1.953435, 7.741184, 1.730817], [2.733329, 5.217732, 1.730817], [-0.393364, 1.973934, 2.849332], [0.397183, 4.497385, 2.849332], [1.934944, 6.299214, 4.031138], [-1.931126, 3.775763, 4.031138], [-0.402215, 0.544517, 5.103704], [0.406033, 3.067969, 5.103704], [-0.407131, 1.281584, 16.761617], [-4.271996, 3.805036, 16.761617], [-2.741807, 5.592477, 15.512982], [-1.937321, 3.069026, 15.512982], [-0.407214, -0.165132, 14.439165], [0.411032, 7.405223, 14.439165], [-2.732954, 4.158378, 13.253565], [-1.946174, 6.681829, 13.253565], [-0.389799, 8.493127, 12.144681], [0.393618, 0.922772, 12.144681], [-2.731272, 2.697327, 10.972114], [-1.947855, 5.220778, 10.972114], [-0.391481, 7.032075, 9.86323], [-4.287647, 4.508624, 9.86323], [-2.748687, 6.308682, 8.67763], [-1.930441, 3.78523, 8.67763], [-0.400334, 0.551073, 7.603812], [0.404152, 8.121427, 7.603812], [-2.748604, 4.861966, 6.355178], [-1.930523, 2.338514, 6.355178]]}}, {"cell": "(11-22) twin boundary with one Pd", "site": "in place of one Ru, 0.0 Å from site 3, with like sites only 2.65 Å apart, 12 neighbours at 2.65–2.77 Å and the next at 3.77", "energy_from_the_grain_eV": -0.283, "k_mesh": [5, 5, 2], "energy_eV": -472346.2444922452, "stress_GPa": [[1.5272, -0.0655, 0.0051], [-0.0655, 0.7237, 0.0723], [0.0051, 0.0723, -0.433]], "total_site_moment_bohr_magnetons": 0.0, "start_made_by": "relaxation in the learned potential PET-OMat", "start_angstrom": {"symbols": ["Ru", "Ru", "Ru", "Ru", "Ru", "Ru", "Ru", "Ru", "Ru", "Ru", "Ru", "Ru", "Ru", "Ru", "Ru", "Ru", "Ru", "Ru", "Ru", "Ru", "Ru", "Ru", "Ru", "Ru", "Ru", "Ru", "Ru", "Ru", "Ru", "Ru", "Ru", "Ru", "Ru", "Ru", "Ru", "Ru", "Ru", "Ru", "Ru", "Ru", "Ru", "Ru", "Ru", "Ru", "Ru", "Ru", "Ru", "Ru", "Ru", "Ru", "Ru", "Ru", "Ru", "Ru", "Ru", "Ru", "Ru", "Ru", "Ru", "Ru", "Ru", "Pd", "Ru", "Ru", "Ru", "Ru", "Ru", "Ru", "Ru", "Ru", "Ru", "Ru", "Ru", "Ru", "Ru", "Ru", "Ru", "Ru", "Ru", "Ru"], "cell": [[4.682946, 5.046903, 0.0], [-4.682946, 5.046903, 0.0], [0.0, -1.429956, 23.09771]], "positions": [[1.945378, 5.598923, 18.022347], [-1.910929, 3.076899, 18.029918], [-0.404534, -0.137256, 19.110509], [0.414658, 2.374937, 19.084037], [1.949515, 4.171003, 20.276723], [-1.941766, 1.645723, 20.278687], [-0.383148, 3.453473, 21.394088], [0.396001, 0.929183, 21.394787], [-2.7269, 2.71603, 22.55533], [2.735291, 5.237362, 22.555169], [-0.385563, 8.481135, 0.576637], [0.39759, 5.956564, 0.580161], [1.956866, 2.696577, 1.737381], [-1.946777, 5.220524, 1.738046], [-0.390746, 7.023256, 2.855523], [-4.282846, 4.499418, 2.855249], [-2.745224, 6.301607, 4.036655], [2.754655, 3.778147, 4.03686], [-0.398326, 5.593552, 5.108331], [0.408366, 8.116863, 5.108878], [-0.39987, 6.301818, 16.765705], [0.414275, 3.80707, 16.76589], [1.948175, 5.592373, 15.514023], [2.73133, 3.058169, 15.515339], [-0.397813, 4.884651, 14.437104], [0.414287, 2.364707, 14.450591], [1.951048, 4.159524, 13.254102], [-1.943749, 1.633824, 13.252081], [-0.384753, 3.450208, 12.146398], [0.396981, 5.977339, 12.153415], [1.954329, 2.69786, 10.974922], [2.735445, 5.223193, 10.973596], [-0.388805, 1.987641, 9.865548], [0.399231, 4.508436, 9.863742], [1.936857, 6.310063, 8.680519], [2.755795, 3.786703, 8.680806], [-0.397128, 5.600414, 7.607956], [0.407128, 3.076562, 7.607475], [1.937836, 4.863844, 6.358919], [-1.927693, 7.386268, 6.359442], [-2.736178, 5.612688, 18.024541], [2.733541, 3.064959, 18.019762], [-0.39717, 4.894974, 19.097604], [0.414886, 7.405091, 19.112605], [-2.730344, 4.16804, 20.272921], [-1.938775, 6.692565, 20.276926], [4.296403, 3.455419, 21.397552], [0.395581, 5.980848, 21.387409], [1.954578, 2.711786, 22.553165], [-1.945007, 5.23778, 22.551785], [-0.3871, 3.434874, 0.57772], [0.396665, 0.911759, 0.577417], [1.956037, 7.743309, 1.737827], [2.736342, 5.219809, 1.737277], [-0.390404, 1.975924, 2.855575], [0.399928, 4.499351, 2.854729], [1.937957, 6.301521, 4.036708], [-1.928385, 3.778291, 4.036935], [-0.398421, 0.546615, 5.108439], [0.408496, 3.07005, 5.108903], [-0.400372, 1.301851, 16.766467], [-4.268872, 3.777956, 16.767005], [-2.734531, 5.606868, 15.511519], [-1.913645, 3.07035, 15.506834], [-0.405239, -0.147904, 14.424085], [0.415583, 7.394632, 14.42145], [-2.728616, 4.156951, 13.258042], [-1.940811, 6.680519, 13.253545], [-0.388246, 8.499467, 12.14249], [0.397797, 0.925716, 12.146035], [-2.727321, 2.702162, 10.972941], [-1.944734, 5.223234, 10.976796], [-0.387301, 7.033906, 9.866594], [-4.28478, 4.510514, 9.866193], [-2.74532, 6.310259, 8.681257], [-1.92716, 3.787346, 8.680012], [-0.3969, 0.553184, 7.608022], [0.407296, 8.123426, 7.607153], [-2.745363, 4.863869, 6.359148], [-1.927657, 2.339595, 6.35929]]}, "relaxed_by_dft_angstrom": {"symbols": ["Ru", "Ru", "Ru", "Ru", "Ru", "Ru", "Ru", "Ru", "Ru", "Ru", "Ru", "Ru", "Ru", "Ru", "Ru", "Ru", "Ru", "Ru", "Ru", "Ru", "Ru", "Ru", "Ru", "Ru", "Ru", "Ru", "Ru", "Ru", "Ru", "Ru", "Ru", "Ru", "Ru", "Ru", "Ru", "Ru", "Ru", "Ru", "Ru", "Ru", "Ru", "Ru", "Ru", "Ru", "Ru", "Ru", "Ru", "Ru", "Ru", "Ru", "Ru", "Ru", "Ru", "Ru", "Ru", "Ru", "Ru", "Ru", "Ru", "Ru", "Ru", "Pd", "Ru", "Ru", "Ru", "Ru", "Ru", "Ru", "Ru", "Ru", "Ru", "Ru", "Ru", "Ru", "Ru", "Ru", "Ru", "Ru", "Ru", "Ru"], "cell": [[4.682946, 5.046903, 0.0], [-4.682946, 5.046903, 0.0], [0.0, -1.429956, 23.09771]], "positions": [[1.944773, 5.600857, 18.019454], [-1.906153, 3.072394, 18.028567], [-0.407826, -0.132877, 19.114708], [0.41306, 2.371973, 19.080163], [1.950206, 4.168402, 20.276619], [-1.946491, 1.647269, 20.28235], [-0.383206, 3.453446, 21.39387], [0.396535, 0.927752, 21.39874], [-2.726932, 2.716861, 22.556496], [2.737324, 5.237941, 22.554933], [-0.385712, 8.482682, 0.579101], [0.396667, 5.958227, 0.584693], [1.956187, 2.698023, 1.737581], [-1.947243, 5.220374, 1.738544], [-0.390452, 7.023638, 2.855539], [-4.283391, 4.499775, 2.856737], [-2.74559, 6.30071, 4.036238], [2.754366, 3.777629, 4.036974], [-0.398827, 5.593222, 5.109719], [0.408615, 8.116322, 5.108979], [-0.405768, 6.301342, 16.766131], [0.41124, 3.803781, 16.766396], [1.947476, 5.594403, 15.516025], [2.733048, 3.059743, 15.51483], [-0.39912, 4.884161, 14.43579], [0.414738, 2.362599, 14.455227], [1.95146, 4.156722, 13.253812], [-1.947421, 1.635039, 13.248403], [-0.384603, 3.449862, 12.146372], [0.396355, 5.977176, 12.155109], [1.953125, 2.696644, 10.973952], [2.736631, 5.224043, 10.97317], [-0.389228, 1.987197, 9.864156], [0.399214, 4.510608, 9.859463], [1.936492, 6.30896, 8.680953], [2.756152, 3.78708, 8.682242], [-0.398541, 5.599547, 7.606947], [0.406382, 3.076378, 7.607364], [1.938981, 4.865012, 6.359062], [-1.92903, 7.388249, 6.359121], [-2.732112, 5.613778, 18.027707], [2.734533, 3.066295, 18.020588], [-0.398034, 4.894293, 19.098625], [0.410287, 7.404304, 19.116326], [-2.730847, 4.168908, 20.270355], [-1.934255, 6.693884, 20.281031], [4.297467, 3.456116, 21.39652], [0.394314, 5.980537, 21.384259], [1.952403, 2.711327, 22.555028], [-1.945757, 5.239583, 22.552738], [-0.38747, 3.434924, 0.579334], [0.396622, 0.909464, 0.57508], [1.956438, 7.742035, 1.737647], [2.737186, 5.220766, 1.737308], [-0.388792, 1.977588, 2.855973], [0.399212, 4.501328, 2.855025], [1.938529, 6.302351, 4.036835], [-1.927815, 3.778936, 4.036765], [-0.400203, 0.547003, 5.108365], [0.409661, 3.070513, 5.108876], [-0.393514, 1.294158, 16.766962], [-4.267854, 3.768888, 16.767242], [-2.729505, 5.606463, 15.507935], [-1.907705, 3.065461, 15.506167], [-0.408146, -0.142481, 14.419813], [0.412048, 7.395348, 14.418116], [-2.728856, 4.157699, 13.260021], [-1.935515, 6.683279, 13.24975], [-0.387205, 8.498962, 12.143355], [0.398378, 0.923881, 12.14057], [-2.726692, 2.703381, 10.971774], [-1.94515, 5.22607, 10.975775], [-0.387407, 7.036397, 9.864649], [-4.284845, 4.50995, 9.868637], [-2.745787, 6.311266, 8.681137], [-1.927707, 3.786688, 8.680374], [-0.39683, 0.552188, 7.606304], [0.407443, 8.123007, 7.606801], [-2.744712, 4.864839, 6.359758], [-1.92839, 2.341596, 6.359513]]}}, {"cell": "(11-22) twin boundary with one Pd", "site": "in place of one Ru, 0.0 Å from site 1, with like sites only 2.50 Å apart, 11 neighbours at 2.55–2.78 Å and the next at 3.64", "energy_from_the_grain_eV": -0.171, "k_mesh": [5, 5, 2], "energy_eV": -472346.13139527396, "stress_GPa": [[1.5891, -0.0815, -0.0723], [-0.0815, 0.7636, 0.1929], [-0.0723, 0.1929, -0.5453]], "total_site_moment_bohr_magnetons": 0.0, "start_made_by": "relaxation in the learned potential PET-OMat", "start_angstrom": {"symbols": ["Ru", "Ru", "Ru", "Ru", "Ru", "Ru", "Ru", "Ru", "Ru", "Ru", "Ru", "Ru", "Ru", "Ru", "Ru", "Ru", "Ru", "Ru", "Ru", "Ru", "Ru", "Ru", "Ru", "Ru", "Ru", "Ru", "Ru", "Ru", "Ru", "Ru", "Ru", "Ru", "Ru", "Ru", "Ru", "Ru", "Ru", "Ru", "Ru", "Ru", "Ru", "Ru", "Ru", "Ru", "Ru", "Ru", "Ru", "Ru", "Ru", "Ru", "Ru", "Ru", "Ru", "Ru", "Ru", "Ru", "Ru", "Ru", "Ru", "Ru", "Ru", "Ru", "Ru", "Ru", "Ru", "Ru", "Ru", "Ru", "Ru", "Ru", "Ru", "Ru", "Ru", "Ru", "Ru", "Ru", "Pd", "Ru", "Ru", "Ru"], "cell": [[4.682946, 5.046903, 0.0], [-4.682946, 5.046903, 0.0], [0.0, -1.429956, 23.09771]], "positions": [[1.94261, 5.601424, 18.019378], [-1.930963, 3.078197, 18.018614], [-0.402992, -0.152479, 19.091099], [0.414011, 2.370307, 19.090098], [1.951337, 4.172778, 20.271649], [-1.94108, 1.649656, 20.271386], [-0.385132, 3.453181, 21.389294], [0.394699, 0.929369, 21.389204], [-2.728395, 2.71519, 22.549325], [2.737743, 5.238863, 22.548878], [-0.387304, 8.483134, 0.572315], [0.396047, 5.960409, 0.572848], [1.955988, 2.699099, 1.732022], [-1.947201, 5.22191, 1.731807], [-0.390192, 7.024672, 2.852474], [-4.283581, 4.500894, 2.848376], [-2.745077, 6.304872, 4.030764], [2.750882, 3.778088, 4.03003], [-0.400587, 5.595205, 5.10543], [0.411506, 8.117645, 5.108429], [-0.402672, 6.329731, 16.76753], [0.415447, 3.805223, 16.768001], [1.946396, 5.591397, 15.520697], [2.749712, 3.069309, 15.51999], [-0.403127, 4.883228, 14.449641], [0.414944, 2.358484, 14.446299], [1.955267, 4.157623, 13.260279], [-1.94235, 1.631571, 13.263609], [-0.382547, 3.439869, 12.145986], [0.397458, 5.966418, 12.153358], [1.953387, 2.697309, 10.982037], [2.740736, 5.22267, 10.977223], [-0.388376, 2.001486, 9.899439], [0.399861, 4.50814, 9.870685], [1.920672, 6.315055, 8.690641], [2.747231, 3.758296, 8.695813], [-0.392361, 5.596349, 7.611798], [0.404126, 3.086225, 7.600498], [1.926437, 4.867401, 6.341495], [-1.924362, 7.387488, 6.366212], [-2.740496, 5.601371, 18.019138], [2.752164, 3.078239, 18.018389], [-0.402908, 4.894252, 19.091579], [0.413793, 7.417023, 19.089847], [-2.731935, 4.172697, 20.271534], [-1.940978, 6.696204, 20.2715], [4.297402, 3.452802, 21.389349], [0.39483, 5.976661, 21.389775], [1.954109, 2.715107, 22.548784], [-1.94569, 5.238554, 22.548266], [-0.387956, 3.437935, 0.570228], [0.395145, 0.913505, 0.572495], [1.956744, 7.747823, 1.732818], [2.734121, 5.220617, 1.730545], [-0.389055, 1.973531, 2.854846], [0.397852, 4.50032, 2.848272], [1.937475, 6.300008, 4.030128], [-1.929689, 3.780124, 4.029148], [-0.395076, 0.54585, 5.068114], [0.406374, 3.076667, 5.10696], [-0.402795, 1.282433, 16.7688], [-4.267614, 3.805728, 16.768031], [-2.736667, 5.592884, 15.51981], [-1.931957, 3.069161, 15.519755], [-0.402487, -0.165512, 14.446492], [0.4163, 7.40415, 14.447383], [-2.725505, 4.157338, 13.263253], [-1.940128, 6.682332, 13.260234], [-0.384275, 8.493303, 12.153469], [0.400399, 0.917329, 12.160668], [-2.724312, 2.698615, 10.983746], [-1.941752, 5.21832, 10.986219], [-0.388192, 7.022841, 9.865296], [-4.283357, 4.491722, 9.885257], [-2.721444, 6.319835, 8.702026], [-1.928651, 3.786937, 8.684797], [-0.384112, 0.565993, 7.61516], [0.40883, 8.108403, 7.616782], [-2.733392, 4.86869, 6.3401], [-1.936417, 2.348676, 6.339907]]}, "relaxed_by_dft_angstrom": {"symbols": ["Ru", "Ru", "Ru", "Ru", "Ru", "Ru", "Ru", "Ru", "Ru", "Ru", "Ru", "Ru", "Ru", "Ru", "Ru", "Ru", "Ru", "Ru", "Ru", "Ru", "Ru", "Ru", "Ru", "Ru", "Ru", "Ru", "Ru", "Ru", "Ru", "Ru", "Ru", "Ru", "Ru", "Ru", "Ru", "Ru", "Ru", "Ru", "Ru", "Ru", "Ru", "Ru", "Ru", "Ru", "Ru", "Ru", "Ru", "Ru", "Ru", "Ru", "Ru", "Ru", "Ru", "Ru", "Ru", "Ru", "Ru", "Ru", "Ru", "Ru", "Ru", "Ru", "Ru", "Ru", "Ru", "Ru", "Ru", "Ru", "Ru", "Ru", "Ru", "Ru", "Ru", "Ru", "Ru", "Ru", "Pd", "Ru", "Ru", "Ru"], "cell": [[4.682946, 5.046903, 0.0], [-4.682946, 5.046903, 0.0], [0.0, -1.429956, 23.09771]], "positions": [[1.943682, 5.601628, 18.017856], [-1.931362, 3.078861, 18.019347], [-0.403702, -0.153257, 19.089872], [0.414056, 2.370586, 19.090981], [1.952201, 4.172046, 20.270741], [-1.94262, 1.649118, 20.270494], [-0.385215, 3.453224, 21.388598], [0.394974, 0.929557, 21.388242], [-2.729532, 2.715564, 22.548491], [2.737112, 5.239175, 22.548392], [-0.386191, 8.483234, 0.570561], [0.394932, 5.960135, 0.572104], [1.95483, 2.69966, 1.730746], [-1.946984, 5.223078, 1.729928], [-0.393723, 7.026607, 2.85186], [-4.285185, 4.49951, 2.84648], [-2.745468, 6.309857, 4.032217], [2.751511, 3.779157, 4.026801], [-0.401428, 5.596599, 5.107565], [0.41056, 8.12219, 5.107905], [-0.402596, 6.32794, 16.76745], [0.415033, 3.805726, 16.769357], [1.946557, 5.591528, 15.520608], [2.75027, 3.069061, 15.520258], [-0.40145, 4.879967, 14.453866], [0.415652, 2.357475, 14.44678], [1.955717, 4.15673, 13.263302], [-1.942595, 1.629259, 13.265284], [-0.383026, 3.438137, 12.140237], [0.398246, 5.964751, 12.151561], [1.952727, 2.69522, 10.987156], [2.741989, 5.224707, 10.980962], [-0.385971, 1.99855, 9.892905], [0.400764, 4.505243, 9.870381], [1.92235, 6.312168, 8.695353], [2.747795, 3.750137, 8.703849], [-0.390921, 5.593691, 7.607517], [0.407166, 3.089628, 7.595751], [1.932893, 4.874209, 6.341854], [-1.927555, 7.394913, 6.368561], [-2.740707, 5.600242, 18.018006], [2.750972, 3.077178, 18.017561], [-0.403233, 4.893913, 19.092161], [0.414187, 7.416652, 19.08986], [-2.731393, 4.173304, 20.271578], [-1.942333, 6.695152, 20.271121], [4.297566, 3.452174, 21.388005], [0.394775, 5.976498, 21.390016], [1.952951, 2.716138, 22.548558], [-1.945699, 5.239248, 22.547853], [-0.389995, 3.437121, 0.566329], [0.394321, 0.915055, 0.572723], [1.958238, 7.749696, 1.733383], [2.733212, 5.218391, 1.729401], [-0.388338, 1.974057, 2.856417], [0.396707, 4.50251, 2.848112], [1.933084, 6.304291, 4.028035], [-1.928262, 3.784402, 4.02926], [-0.398005, 0.548452, 5.058762], [0.405265, 3.081445, 5.106669], [-0.401014, 1.282422, 16.770193], [-4.269073, 3.804382, 16.768683], [-2.737141, 5.592446, 15.519675], [-1.932054, 3.069607, 15.521149], [-0.402932, -0.162967, 14.442891], [0.416727, 7.405232, 14.447744], [-2.7267, 4.156667, 13.264988], [-1.93923, 6.684159, 13.262599], [-0.384005, 8.491087, 12.157602], [0.402711, 0.915839, 12.158946], [-2.721563, 2.694299, 10.990228], [-1.943308, 5.21605, 10.98846], [-0.390999, 7.022039, 9.86212], [-4.281523, 4.485562, 9.885505], [-2.715242, 6.324445, 8.709859], [-1.932666, 3.792064, 8.686657], [-0.386294, 0.560171, 7.611666], [0.414578, 8.103749, 7.620367], [-2.734295, 4.865445, 6.339272], [-1.937885, 2.349968, 6.338964]]}}, {"cell": "(11-22) twin boundary with one Pd", "site": "in place of one Ru, 0.0 Å from site 2, with like sites only 2.65 Å apart, 12 neighbours at 2.65–2.75 Å and the next at 3.72", "energy_from_the_grain_eV": -0.081, "k_mesh": [5, 5, 2], "energy_eV": -472346.04226947646, "stress_GPa": [[1.5766, -0.0128, 0.0667], [-0.0128, 0.7001, -0.0673], [0.0667, -0.0673, -0.4887]], "total_site_moment_bohr_magnetons": 0.0, "start_made_by": "relaxation in the learned potential PET-OMat", "start_angstrom": {"symbols": ["Ru", "Ru", "Ru", "Ru", "Ru", "Ru", "Ru", "Ru", "Ru", "Ru", "Ru", "Ru", "Ru", "Ru", "Ru", "Ru", "Ru", "Ru", "Ru", "Ru", "Ru", "Ru", "Ru", "Ru", "Ru", "Ru", "Ru", "Ru", "Ru", "Ru", "Ru", "Ru", "Ru", "Ru", "Ru", "Ru", "Ru", "Ru", "Ru", "Ru", "Ru", "Ru", "Ru", "Ru", "Ru", "Ru", "Ru", "Ru", "Ru", "Ru", "Ru", "Ru", "Ru", "Ru", "Ru", "Ru", "Ru", "Pd", "Ru", "Ru", "Ru", "Ru", "Ru", "Ru", "Ru", "Ru", "Ru", "Ru", "Ru", "Ru", "Ru", "Ru", "Ru", "Ru", "Ru", "Ru", "Ru", "Ru", "Ru", "Ru"], "cell": [[4.682946, 5.046903, 0.0], [-4.682946, 5.046903, 0.0], [0.0, -1.429956, 23.09771]], "positions": [[1.942148, 5.598685, 18.016885], [-1.931838, 3.075598, 18.016119], [-0.403027, -0.155387, 19.089229], [0.413586, 2.36678, 19.087228], [1.950903, 4.168123, 20.269651], [-1.940877, 1.644872, 20.269375], [-0.38381, 3.446071, 21.386337], [0.394615, 0.923993, 21.388789], [-2.728423, 2.705673, 22.542633], [2.739283, 5.232541, 22.546199], [-0.386585, 8.477101, 0.568558], [0.396341, 5.95467, 0.56776], [1.958687, 2.693204, 1.731407], [-1.944441, 5.22597, 1.714681], [-0.385497, 7.02394, 2.847662], [-4.29424, 4.502041, 2.842483], [-2.740643, 6.320875, 4.043056], [2.753158, 3.775049, 4.0352], [-0.374388, 5.623447, 5.114083], [0.392627, 8.117186, 5.123668], [-0.403865, 6.329446, 16.765415], [0.414114, 3.805527, 16.765129], [1.944053, 5.595307, 15.517404], [2.74889, 3.072354, 15.51839], [-0.404222, 4.885136, 14.443915], [0.413644, 2.36091, 14.444813], [1.953088, 4.162425, 13.259347], [-1.943062, 1.638723, 13.260003], [-0.387291, 3.451052, 12.150579], [0.396296, 5.973822, 12.150817], [1.953634, 2.704224, 10.981935], [2.738125, 5.225529, 10.979659], [-0.386842, 1.988984, 9.870213], [0.398266, 4.513778, 9.87049], [1.940264, 6.317326, 8.685382], [2.753967, 3.790848, 8.688832], [-0.403532, 5.603534, 7.608561], [0.403325, 3.080433, 7.610715], [1.942644, 4.869969, 6.365006], [-1.924668, 7.394497, 6.346109], [-2.740947, 5.598499, 18.017103], [2.751054, 3.075575, 18.016709], [-0.403826, 4.891713, 19.089161], [0.413447, 7.414388, 19.088226], [-2.730724, 4.16898, 20.27127], [-1.940285, 6.693491, 20.267728], [4.297424, 3.449807, 21.389069], [0.392661, 5.971622, 21.385872], [1.956685, 2.706814, 22.548519], [-1.945065, 5.226524, 22.555728], [-0.384572, 3.433975, 0.574395], [0.400571, 0.908281, 0.569285], [1.954479, 7.72112, 1.71223], [2.740328, 5.210912, 1.740612], [-0.378574, 1.955758, 2.83625], [0.418539, 4.501784, 2.847134], [1.933131, 6.277247, 4.030554], [-1.924938, 3.77496, 4.042763], [-0.400635, 0.548799, 5.101577], [0.436268, 3.059384, 5.120491], [-0.404305, 1.282542, 16.765509], [-4.268803, 3.805634, 16.765506], [-2.738784, 5.595551, 15.517916], [-1.934082, 3.072161, 15.517792], [-0.404156, -0.161957, 14.443976], [0.413715, 7.407536, 14.445072], [-2.730382, 4.162233, 13.260025], [-1.942973, 6.685106, 13.25994], [-0.386771, 8.497111, 12.151779], [0.396696, 0.927671, 12.151815], [-2.72807, 2.702565, 10.9797], [-1.945674, 5.226722, 10.980983], [-0.389907, 7.036862, 9.869148], [-4.286116, 4.511069, 9.871813], [-2.745876, 6.309444, 8.680992], [-1.924914, 3.789937, 8.69068], [-0.394971, 0.553116, 7.612447], [0.40664, 8.124076, 7.619685], [-2.760386, 4.885168, 6.399424], [-1.9334, 2.337722, 6.39098]]}, "relaxed_by_dft_angstrom": {"symbols": ["Ru", "Ru", "Ru", "Ru", "Ru", "Ru", "Ru", "Ru", "Ru", "Ru", "Ru", "Ru", "Ru", "Ru", "Ru", "Ru", "Ru", "Ru", "Ru", "Ru", "Ru", "Ru", "Ru", "Ru", "Ru", "Ru", "Ru", "Ru", "Ru", "Ru", "Ru", "Ru", "Ru", "Ru", "Ru", "Ru", "Ru", "Ru", "Ru", "Ru", "Ru", "Ru", "Ru", "Ru", "Ru", "Ru", "Ru", "Ru", "Ru", "Ru", "Ru", "Ru", "Ru", "Ru", "Ru", "Ru", "Ru", "Pd", "Ru", "Ru", "Ru", "Ru", "Ru", "Ru", "Ru", "Ru", "Ru", "Ru", "Ru", "Ru", "Ru", "Ru", "Ru", "Ru", "Ru", "Ru", "Ru", "Ru", "Ru", "Ru"], "cell": [[4.682946, 5.046903, 0.0], [-4.682946, 5.046903, 0.0], [0.0, -1.429956, 23.09771]], "positions": [[1.944265, 5.597933, 18.015962], [-1.931872, 3.074668, 18.015567], [-0.401986, -0.158341, 19.08844], [0.41372, 2.366219, 19.087651], [1.951972, 4.167208, 20.268076], [-1.939676, 1.646039, 20.272095], [-0.380879, 3.441556, 21.384556], [0.397147, 0.921105, 21.386623], [-2.728156, 2.70309, 22.541821], [2.741335, 5.230561, 22.541249], [-0.385434, 8.474751, 0.568547], [0.398913, 5.951394, 0.566149], [1.959976, 2.691377, 1.729747], [-1.946922, 5.223268, 1.712067], [-0.380274, 7.024034, 2.850972], [-4.287222, 4.501356, 2.839403], [-2.740282, 6.321513, 4.047455], [2.750526, 3.776044, 4.032946], [-0.370406, 5.63044, 5.11687], [0.402168, 8.118751, 5.126908], [-0.402907, 6.329461, 16.764205], [0.412785, 3.806031, 16.765259], [1.94276, 5.596383, 15.517659], [2.748101, 3.073376, 15.518323], [-0.405099, 4.886571, 14.44477], [0.414108, 2.363136, 14.444505], [1.952321, 4.162226, 13.259675], [-1.94543, 1.638916, 13.261384], [-0.389278, 3.450603, 12.151921], [0.394532, 5.973846, 12.150615], [1.952619, 2.706758, 10.984685], [2.735811, 5.227355, 10.978694], [-0.38854, 1.989231, 9.873105], [0.396091, 4.515731, 9.871979], [1.9383, 6.317166, 8.682648], [2.753177, 3.790599, 8.69319], [-0.40599, 5.605644, 7.611431], [0.400274, 3.082837, 7.612281], [1.939917, 4.873406, 6.368107], [-1.926284, 7.397351, 6.346063], [-2.741214, 5.598708, 18.015379], [2.75131, 3.075152, 18.015904], [-0.403069, 4.891142, 19.08881], [0.414221, 7.4121, 19.090252], [-2.728332, 4.164555, 20.269289], [-1.939891, 6.688702, 20.263754], [4.297733, 3.451522, 21.387427], [0.394995, 5.96981, 21.385217], [1.958907, 2.704564, 22.547268], [-1.942571, 5.227207, 22.558644], [-0.385663, 3.434627, 0.573675], [0.404235, 0.903428, 0.566693], [1.956266, 7.716224, 1.711185], [2.741528, 5.208281, 1.741702], [-0.373118, 1.950176, 2.833053], [0.416033, 4.496984, 2.850731], [1.934527, 6.277993, 4.027605], [-1.92723, 3.771408, 4.039129], [-0.400223, 0.550705, 5.103595], [0.441612, 3.056419, 5.125153], [-0.402831, 1.282777, 16.765839], [-4.270273, 3.806218, 16.764873], [-2.738917, 5.596803, 15.518279], [-1.934976, 3.073104, 15.5175], [-0.40533, -0.160573, 14.445087], [0.413673, 7.40974, 14.444454], [-2.73124, 4.163974, 13.259726], [-1.945242, 6.687205, 13.259312], [-0.387789, 8.497202, 12.151712], [0.395502, 0.928513, 12.151664], [-2.72894, 2.703608, 10.979681], [-1.947791, 5.226086, 10.982999], [-0.393349, 7.038419, 9.874077], [-4.289735, 4.51476, 9.871341], [-2.748464, 6.310703, 8.681193], [-1.926888, 3.792178, 8.68748], [-0.398257, 0.557471, 7.614711], [0.402143, 8.12531, 7.621162], [-2.756267, 4.887375, 6.39946], [-1.942361, 2.343986, 6.384954]]}}, {"cell": "clean Σ7(0001) twist boundary", "k_mesh": [5, 5, 1], "energy_eV": -494812.4085025816, "stress_GPa": [[0.6578, 0.0154, 0.0758], [0.0154, 0.58, 0.4806], [0.0758, 0.4806, -0.583]], "total_site_moment_bohr_magnetons": 0.0, "start_made_by": "relaxation in the learned potential PET-OMat", "start_angstrom": {"symbols": ["Ru", "Ru", "Ru", "Ru", "Ru", "Ru", "Ru", "Ru", "Ru", "Ru", "Ru", "Ru", "Ru", "Ru", "Ru", "Ru", "Ru", "Ru", "Ru", "Ru", "Ru", "Ru", "Ru", "Ru", "Ru", "Ru", "Ru", "Ru", "Ru", "Ru", "Ru", "Ru", "Ru", "Ru", "Ru", "Ru", "Ru", "Ru", "Ru", "Ru", "Ru", "Ru", "Ru", "Ru", "Ru", "Ru", "Ru", "Ru", "Ru", "Ru", "Ru", "Ru", "Ru", "Ru", "Ru", "Ru", "Ru", "Ru", "Ru", "Ru", "Ru", "Ru", "Ru", "Ru", "Ru", "Ru", "Ru", "Ru", "Ru", "Ru", "Ru", "Ru", "Ru", "Ru", "Ru", "Ru", "Ru", "Ru", "Ru", "Ru", "Ru", "Ru", "Ru", "Ru"], "cell": [[6.75925, 2.341473, 0.0], [1.35185, 7.024419, 0.0], [0.225308, 2.809767, 25.827049]], "positions": [[0.902868, 3.211576, 22.634739], [6.273424, 4.771866, 20.570507], [2.272997, 5.568204, 22.641307], [0.995891, 4.755861, 20.528429], [3.634771, 7.895809, 22.659712], [2.262351, 7.191777, 20.583], [4.953037, 10.230827, 22.644286], [3.587868, 9.466134, 20.482817], [4.951775, 5.563034, 22.679891], [3.578474, 4.743721, 20.551294], [6.321469, 7.865378, 22.657082], [4.992962, 7.099325, 20.512741], [7.659033, 10.244788, 22.645814], [6.302421, 9.418321, 20.603267], [0.686711, 0.401295, 1.081702], [7.665914, 11.79725, 24.779835], [2.037118, 2.747386, 1.080806], [0.915997, 4.772589, 24.774962], [3.38613, 5.085299, 1.077103], [2.259016, 7.119687, 24.779676], [4.741876, 7.427949, 1.081066], [3.609691, 9.457248, 24.762253], [4.742724, 2.742212, 1.099537], [3.611227, 4.769961, 24.778631], [6.094287, 5.078427, 1.082655], [4.96678, 7.113478, 24.78574], [7.437415, 7.425723, 1.085965], [6.316775, 9.451075, 24.780367], [2.073836, 7.429092, 5.292091], [7.447708, 8.988986, 3.225661], [2.058842, 2.777042, 5.256673], [0.695641, 1.953935, 3.215358], [3.355308, 5.101786, 5.345286], [2.030174, 4.332796, 3.208727], [4.771797, 7.448068, 5.310386], [3.399852, 6.637977, 3.18046], [4.764372, 2.740607, 5.386003], [3.401707, 1.964692, 3.215275], [6.095573, 5.000514, 5.281654], [4.718445, 4.304192, 3.206577], [7.356886, 7.44464, 5.325313], [6.078654, 6.628881, 3.219114], [1.527866, 5.028132, 16.110754], [6.664718, 7.181141, 18.223745], [4.035603, 4.066397, 16.116173], [2.498455, 3.848061, 18.25843], [7.931295, 10.066205, 16.132493], [6.378504, 9.893301, 18.171444], [3.668701, 6.715937, 16.137154], [2.118374, 6.446765, 18.192878], [6.184978, 5.710265, 16.138042], [4.672639, 5.524188, 18.300774], [3.288831, 9.412189, 16.096887], [0.430285, 2.116533, 18.216664], [5.777623, 8.407314, 16.131516], [4.251338, 8.155354, 18.227038], [1.547048, 5.052375, 11.862162], [6.749485, 7.171768, 13.999498], [4.0543, 4.053639, 11.860983], [2.508498, 3.827598, 13.985798], [7.913766, 10.072383, 11.869683], [6.371462, 9.851587, 13.999765], [3.662779, 6.722991, 11.852136], [2.12053, 6.497933, 13.99763], [6.176185, 5.726581, 11.863688], [4.634583, 5.501326, 14.008517], [1.924368, 2.37216, 11.861516], [0.383234, 2.151433, 13.992624], [5.788143, 8.395804, 11.874574], [4.242523, 8.169536, 14.001038], [1.635983, 5.043784, 7.643166], [6.769664, 7.19568, 9.746989], [4.04586, 4.058929, 7.639888], [2.518893, 3.815795, 9.731402], [7.87046, 10.105978, 7.635613], [5.010824, 2.811502, 9.765272], [3.630803, 6.701983, 7.554616], [2.112703, 6.516207, 9.725546], [6.170389, 5.782035, 7.66414], [4.627182, 5.50647, 9.725727], [1.912656, 2.330351, 7.690208], [0.361871, 2.15711, 9.729363], [5.796156, 8.373907, 7.608014], [4.259148, 8.157594, 9.742872]]}, "relaxed_by_dft_angstrom": {"symbols": ["Ru", "Ru", "Ru", "Ru", "Ru", "Ru", "Ru", "Ru", "Ru", "Ru", "Ru", "Ru", "Ru", "Ru", "Ru", "Ru", "Ru", "Ru", "Ru", "Ru", "Ru", "Ru", "Ru", "Ru", "Ru", "Ru", "Ru", "Ru", "Ru", "Ru", "Ru", "Ru", "Ru", "Ru", "Ru", "Ru", "Ru", "Ru", "Ru", "Ru", "Ru", "Ru", "Ru", "Ru", "Ru", "Ru", "Ru", "Ru", "Ru", "Ru", "Ru", "Ru", "Ru", "Ru", "Ru", "Ru", "Ru", "Ru", "Ru", "Ru", "Ru", "Ru", "Ru", "Ru", "Ru", "Ru", "Ru", "Ru", "Ru", "Ru", "Ru", "Ru", "Ru", "Ru", "Ru", "Ru", "Ru", "Ru", "Ru", "Ru", "Ru", "Ru", "Ru", "Ru"], "cell": [[6.75925, 2.341473, 0.0], [1.35185, 7.024419, 0.0], [0.225308, 2.809767, 25.827049]], "positions": [[0.908792, 3.205476, 22.630252], [6.289533, 4.764894, 20.567296], [2.272858, 5.557547, 22.635755], [0.986373, 4.737231, 20.539075], [3.629604, 7.889319, 22.662644], [2.272736, 7.161603, 20.574546], [4.957556, 10.221301, 22.638516], [3.597254, 9.46409, 20.501941], [4.958827, 5.553173, 22.67764], [3.583399, 4.739599, 20.54551], [6.322589, 7.866634, 22.65319], [4.987436, 7.086538, 20.51908], [7.662405, 10.235023, 22.640287], [6.300674, 9.409823, 20.586335], [0.688528, 0.401273, 1.095444], [7.66629, 11.79822, 24.766783], [2.039298, 2.750667, 1.087625], [0.918363, 4.769259, 24.771678], [3.388663, 5.08893, 1.098839], [2.262864, 7.117142, 24.771539], [4.740085, 7.43395, 1.097937], [3.609862, 9.453592, 24.751876], [4.745325, 2.746498, 1.110454], [3.615456, 4.765013, 24.762643], [6.093595, 5.081548, 1.091955], [4.967098, 7.110065, 24.763826], [7.437149, 7.429977, 1.088748], [6.317033, 9.448626, 24.774463], [2.062757, 7.436791, 5.297872], [7.445714, 8.995305, 3.231039], [2.064392, 2.788939, 5.275507], [0.695929, 1.963811, 3.220875], [3.366294, 5.114991, 5.339251], [2.032436, 4.332841, 3.21257], [4.76922, 7.453279, 5.315918], [3.395908, 6.647746, 3.182224], [4.759841, 2.743291, 5.36512], [3.399234, 1.97564, 3.221279], [6.088373, 5.031912, 5.288662], [4.727035, 4.310366, 3.203161], [7.369325, 7.462649, 5.316503], [6.082201, 6.64078, 3.224191], [1.530126, 5.043136, 16.115482], [6.673588, 7.184978, 18.225622], [4.039669, 4.070057, 16.118487], [2.489797, 3.851593, 18.252466], [7.925754, 10.073951, 16.134712], [6.375124, 9.906801, 18.189666], [3.66809, 6.725406, 16.140739], [2.125283, 6.468551, 18.201953], [6.18271, 5.722132, 16.143165], [4.661313, 5.544233, 18.273199], [3.285354, 9.416169, 16.100107], [0.416734, 2.141605, 18.21412], [5.780229, 8.416187, 16.133762], [4.257736, 8.169572, 18.232619], [1.549224, 5.049625, 11.85374], [6.744457, 7.173854, 14.006943], [4.054473, 4.050647, 11.844917], [2.507241, 3.82872, 14.003605], [7.910844, 10.067573, 11.860994], [6.368734, 9.854477, 14.011397], [3.661501, 6.720672, 11.840802], [2.120823, 6.497823, 14.005657], [6.172593, 5.725614, 11.855891], [4.633011, 5.502563, 14.019895], [1.923936, 2.368489, 11.849815], [0.383732, 2.155296, 13.99988], [5.786143, 8.393932, 11.855855], [4.23963, 8.171379, 14.016644], [1.622238, 5.03875, 7.640122], [6.764555, 7.179211, 9.741753], [4.036976, 4.044691, 7.632622], [2.513121, 3.805672, 9.728886], [7.878681, 10.081303, 7.640669], [5.010843, 2.807336, 9.762901], [3.637635, 6.68282, 7.584277], [2.112224, 6.502581, 9.719521], [6.159208, 5.759993, 7.656279], [4.624528, 5.495915, 9.721134], [1.912095, 2.314523, 7.671173], [0.364678, 2.149043, 9.725783], [5.803502, 8.370088, 7.613211], [4.252063, 8.153317, 9.739669]]}}, {"cell": "Σ7(0001) twist boundary with one Pd", "site": "in place of one Ru, with the grains slid, 10 neighbours at 2.47–2.78 Å and the next at 3.35", "energy_from_the_grain_eV": -0.584, "k_mesh": [5, 5, 1], "energy_eV": -495907.33428246435, "stress_GPa": [[0.2634, 0.0287, 0.1149], [0.0287, 0.2251, 0.0772], [0.1149, 0.0772, -0.9185]], "total_site_moment_bohr_magnetons": 0.0, "start_made_by": "relaxation in the learned potential PET-OMat", "start_angstrom": {"symbols": ["Ru", "Ru", "Ru", "Ru", "Ru", "Ru", "Ru", "Ru", "Ru", "Ru", "Ru", "Ru", "Ru", "Ru", "Ru", "Ru", "Ru", "Ru", "Ru", "Ru", "Ru", "Ru", "Ru", "Ru", "Ru", "Ru", "Ru", "Ru", "Ru", "Ru", "Ru", "Ru", "Ru", "Ru", "Ru", "Ru", "Ru", "Ru", "Ru", "Ru", "Ru", "Ru", "Ru", "Ru", "Ru", "Ru", "Ru", "Ru", "Ru", "Ru", "Ru", "Ru", "Ru", "Ru", "Ru", "Ru", "Ru", "Ru", "Ru", "Ru", "Ru", "Ru", "Ru", "Ru", "Ru", "Ru", "Ru", "Ru", "Ru", "Ru", "Pd", "Ru", "Ru", "Ru", "Ru", "Ru", "Ru", "Ru", "Ru", "Ru", "Ru", "Ru", "Ru", "Ru"], "cell": [[6.75925, 2.341473, 0.0], [1.35185, 7.024419, 0.0], [0.225308, 2.809767, 25.827049]], "positions": [[1.243365, 3.281314, 22.647981], [6.63624, 4.888127, 20.599074], [2.572868, 5.61303, 22.639255], [1.221403, 4.836993, 20.475039], [3.931815, 7.957673, 22.690302], [2.592619, 7.173934, 20.556991], [5.29444, 10.267363, 22.645267], [3.950225, 9.535923, 20.569724], [5.262638, 5.617444, 22.650339], [3.874615, 4.770335, 20.561812], [6.627527, 7.944629, 22.648569], [5.247026, 7.148223, 20.542038], [8.006332, 10.303047, 22.6453], [6.715969, 9.480027, 20.566526], [1.000895, 0.469875, 1.093163], [7.980975, 11.8689, 24.76884], [2.359139, 2.813797, 1.092195], [1.229692, 4.836677, 24.762306], [3.711348, 5.155246, 1.114963], [2.583705, 7.176916, 24.777085], [5.055928, 7.494747, 1.097721], [3.93041, 9.51949, 24.770638], [5.053825, 2.811487, 1.108619], [3.932577, 4.827868, 24.761889], [6.41371, 5.14764, 1.098417], [5.283047, 7.172997, 24.767412], [7.757048, 7.496833, 1.082915], [6.640223, 9.515971, 24.777437], [2.307623, 7.523017, 5.354383], [7.753378, 9.085361, 3.213641], [2.426674, 2.885825, 5.33075], [1.026418, 2.028725, 3.212465], [3.710159, 5.160419, 5.306167], [2.36735, 4.379418, 3.213945], [5.05418, 7.430615, 5.326611], [3.688899, 6.731025, 3.194104], [5.009542, 2.808182, 5.367267], [3.700032, 2.021853, 3.230402], [6.433032, 5.144711, 5.299618], [5.066178, 4.370337, 3.223959], [7.745983, 7.528967, 5.193879], [6.395625, 6.705386, 3.220056], [1.234261, 4.999197, 16.104821], [6.452356, 7.098882, 18.22539], [3.730271, 4.014042, 16.135641], [2.202626, 3.76566, 18.240695], [7.579265, 9.99341, 16.139762], [5.975679, 9.808797, 18.226966], [3.335509, 6.675875, 16.144074], [1.771593, 6.450187, 18.249091], [5.87863, 5.670861, 16.142625], [4.355904, 5.533155, 18.188592], [2.978463, 9.344343, 16.135463], [0.086054, 2.059572, 18.181017], [5.472367, 8.33648, 16.144048], [3.939716, 8.103572, 18.32856], [1.232503, 4.984317, 11.861496], [6.435404, 7.110636, 14.011242], [3.73857, 3.979703, 11.864425], [2.192804, 3.762358, 14.018845], [7.605239, 10.006042, 11.867801], [6.04903, 9.789386, 14.018964], [3.351985, 6.66346, 11.852613], [1.806781, 6.440013, 14.009601], [5.852022, 5.662502, 11.868442], [4.317806, 5.442132, 14.017663], [1.612606, 2.308995, 11.858941], [0.069842, 2.090515, 14.009307], [5.472453, 8.331328, 11.857759], [3.926899, 8.111183, 14.037486], [1.243928, 4.970979, 7.65863], [6.424875, 7.097339, 9.757873], [3.769992, 3.91377, 7.604031], [2.209788, 3.728596, 9.762179], [7.647153, 10.024849, 7.648658], [4.721962, 2.761418, 9.777909], [3.431906, 6.682558, 7.59617], [1.819895, 6.442658, 9.759073], [5.788621, 5.674096, 7.65846], [4.290255, 5.406936, 9.746946], [1.581514, 2.19615, 7.597242], [0.059005, 2.100828, 9.74118], [5.467266, 8.35536, 7.672072], [3.923739, 8.109074, 9.741167]]}, "relaxed_by_dft_angstrom": {"symbols": ["Ru", "Ru", "Ru", "Ru", "Ru", "Ru", "Ru", "Ru", "Ru", "Ru", "Ru", "Ru", "Ru", "Ru", "Ru", "Ru", "Ru", "Ru", "Ru", "Ru", "Ru", "Ru", "Ru", "Ru", "Ru", "Ru", "Ru", "Ru", "Ru", "Ru", "Ru", "Ru", "Ru", "Ru", "Ru", "Ru", "Ru", "Ru", "Ru", "Ru", "Ru", "Ru", "Ru", "Ru", "Ru", "Ru", "Ru", "Ru", "Ru", "Ru", "Ru", "Ru", "Ru", "Ru", "Ru", "Ru", "Ru", "Ru", "Ru", "Ru", "Ru", "Ru", "Ru", "Ru", "Ru", "Ru", "Ru", "Ru", "Ru", "Ru", "Pd", "Ru", "Ru", "Ru", "Ru", "Ru", "Ru", "Ru", "Ru", "Ru", "Ru", "Ru", "Ru", "Ru"], "cell": [[6.75925, 2.341473, 0.0], [1.35185, 7.024419, 0.0], [0.225308, 2.809767, 25.827049]], "positions": [[1.230415, 3.288632, 22.64727], [6.619372, 4.89884, 20.584427], [2.570815, 5.62515, 22.63933], [1.232931, 4.853151, 20.486084], [3.932451, 7.966704, 22.68514], [2.582036, 7.198551, 20.561897], [5.286691, 10.287532, 22.645601], [3.941367, 9.537924, 20.541748], [5.259953, 5.628507, 22.648881], [3.869994, 4.793162, 20.566617], [6.629566, 7.954269, 22.647441], [5.255166, 7.171329, 20.54102], [7.996601, 10.316197, 22.642064], [6.703649, 9.492724, 20.575216], [0.999669, 0.475699, 1.098799], [7.979657, 11.875267, 24.772005], [2.354728, 2.818391, 1.098107], [1.225183, 4.843379, 24.754102], [3.709516, 5.158974, 1.105771], [2.582406, 7.181389, 24.772697], [5.053804, 7.495872, 1.091467], [3.926302, 9.526946, 24.759528], [5.050753, 2.814557, 1.10147], [3.926053, 4.836487, 24.769237], [6.414082, 5.149745, 1.096205], [5.281414, 7.183082, 24.769287], [7.757057, 7.499687, 1.078665], [6.637295, 9.521791, 24.779269], [2.328338, 7.524103, 5.351889], [7.757413, 9.080854, 3.210555], [2.41416, 2.871609, 5.309475], [1.018675, 2.02842, 3.204895], [3.711298, 5.145291, 5.323685], [2.365596, 4.388553, 3.214046], [5.056018, 7.457344, 5.317366], [3.695903, 6.725701, 3.193407], [5.023355, 2.828428, 5.362179], [3.703124, 2.024709, 3.22605], [6.431754, 5.129102, 5.301166], [5.059831, 4.372258, 3.229331], [7.744109, 7.519333, 5.204824], [6.397701, 6.703627, 3.218992], [1.234176, 4.980005, 16.097193], [6.443287, 7.09181, 18.235494], [3.733043, 4.000807, 16.138032], [2.215683, 3.762673, 18.253504], [7.592482, 9.985306, 16.144302], [5.985556, 9.787135, 18.21804], [3.344398, 6.660401, 16.145208], [1.779703, 6.422898, 18.243543], [5.88478, 5.652114, 16.146198], [4.362615, 5.501366, 18.218782], [2.983192, 9.337899, 16.140298], [0.108288, 2.033885, 18.201853], [5.476777, 8.324834, 16.151415], [3.943071, 8.089218, 18.286697], [1.230178, 4.980352, 11.85809], [6.442963, 7.10664, 14.015231], [3.739142, 3.973817, 11.870771], [2.194602, 3.754759, 14.016637], [7.610931, 10.004638, 11.870312], [6.051409, 9.782564, 14.013476], [3.35721, 6.661065, 11.85434], [1.811698, 6.433555, 14.019838], [5.853748, 5.656257, 11.873044], [4.323574, 5.436933, 14.01257], [1.613414, 2.303125, 11.861928], [0.073396, 2.080623, 14.005386], [5.470937, 8.330849, 11.864776], [3.932495, 8.10323, 14.032915], [1.245766, 4.964541, 7.651892], [6.427032, 7.104864, 9.76353], [3.773935, 3.917739, 7.615697], [2.210025, 3.732296, 9.768816], [7.625811, 10.052117, 7.64459], [4.719698, 2.756418, 9.771568], [3.412948, 6.696849, 7.585445], [1.818272, 6.445229, 9.765773], [5.787993, 5.66667, 7.665946], [4.290189, 5.408769, 9.750239], [1.583369, 2.201551, 7.621819], [0.055072, 2.101774, 9.735812], [5.445518, 8.347075, 7.667542], [3.926636, 8.103641, 9.73624]]}}, {"cell": "Σ7(0001) twist boundary with one Pd", "site": "in place of one Ru, 0.1 Å from site 14, 12 neighbours at 2.63–2.84 Å and the next at 3.72", "energy_from_the_grain_eV": -0.532, "k_mesh": [5, 5, 1], "energy_eV": -495907.2819205365, "stress_GPa": [[0.2818, 0.0671, -0.1889], [0.0671, 0.2199, 0.4991], [-0.1889, 0.4991, -1.0103]], "total_site_moment_bohr_magnetons": 0.0, "start_made_by": "relaxation in the learned potential PET-OMat", "start_angstrom": {"symbols": ["Ru", "Ru", "Ru", "Ru", "Ru", "Ru", "Ru", "Ru", "Ru", "Ru", "Ru", "Ru", "Ru", "Ru", "Ru", "Ru", "Ru", "Ru", "Ru", "Ru", "Ru", "Ru", "Ru", "Ru", "Ru", "Ru", "Ru", "Ru", "Ru", "Ru", "Ru", "Ru", "Pd", "Ru", "Ru", "Ru", "Ru", "Ru", "Ru", "Ru", "Ru", "Ru", "Ru", "Ru", "Ru", "Ru", "Ru", "Ru", "Ru", "Ru", "Ru", "Ru", "Ru", "Ru", "Ru", "Ru", "Ru", "Ru", "Ru", "Ru", "Ru", "Ru", "Ru", "Ru", "Ru", "Ru", "Ru", "Ru", "Ru", "Ru", "Ru", "Ru", "Ru", "Ru", "Ru", "Ru", "Ru", "Ru", "Ru", "Ru", "Ru", "Ru", "Ru", "Ru"], "cell": [[6.75925, 2.341473, 0.0], [1.35185, 7.024419, 0.0], [0.225308, 2.809767, 25.827049]], "positions": [[0.886794, 3.175526, 22.632981], [6.26712, 4.732795, 20.566673], [2.253699, 5.528245, 22.639068], [0.969649, 4.708549, 20.551095], [3.608569, 7.864116, 22.663382], [2.251616, 7.130742, 20.585061], [4.937877, 10.194976, 22.640541], [3.576825, 9.442279, 20.497915], [4.941011, 5.525355, 22.681418], [3.570196, 4.721004, 20.54957], [6.302009, 7.838612, 22.655323], [4.96432, 7.066824, 20.525178], [7.637067, 10.206628, 22.642801], [6.274078, 9.377969, 20.585156], [0.668013, 0.368551, 1.094763], [7.645308, 11.767475, 24.771808], [2.016768, 2.722606, 1.086463], [0.896813, 4.73986, 24.772745], [3.366381, 5.058979, 1.094036], [2.240217, 7.088782, 24.771686], [4.718251, 7.408375, 1.099801], [3.589169, 9.425487, 24.75276], [4.727755, 2.715209, 1.110573], [3.595565, 4.73685, 24.766776], [6.067966, 5.052667, 1.091603], [4.945262, 7.08106, 24.763823], [7.411849, 7.397341, 1.093156], [6.294541, 9.419816, 24.777527], [2.032146, 7.437084, 5.287807], [7.427227, 8.952433, 3.237967], [1.999321, 2.730308, 5.265924], [0.667306, 1.933505, 3.201194], [3.345359, 5.091647, 5.380585], [2.004381, 4.298544, 3.192851], [4.752445, 7.473304, 5.329081], [3.374695, 6.620693, 3.167711], [4.763477, 2.689448, 5.355908], [3.37987, 1.954613, 3.219406], [6.094893, 4.988725, 5.296216], [4.711422, 4.278375, 3.183727], [7.313641, 7.418638, 5.358085], [6.052947, 6.612099, 3.230419], [1.55477, 5.070937, 16.125737], [6.695096, 7.214029, 18.23385], [4.064262, 4.095936, 16.125921], [2.507396, 3.871098, 18.256794], [7.951659, 10.104153, 16.140918], [6.40817, 9.941902, 18.200953], [3.695945, 6.754562, 16.144595], [2.156198, 6.495311, 18.20189], [6.206258, 5.752007, 16.150494], [4.680072, 5.563634, 18.28108], [3.31039, 9.442573, 16.104975], [0.435556, 2.17345, 18.219645], [5.806864, 8.448394, 16.141216], [4.285796, 8.195943, 18.234468], [1.574229, 5.082261, 11.865002], [6.770208, 7.204228, 14.015907], [4.082413, 4.080375, 11.854139], [2.532693, 3.858379, 14.012291], [7.937393, 10.099796, 11.869315], [6.39529, 9.884033, 14.01874], [3.688734, 6.751878, 11.853287], [2.146443, 6.527903, 14.013779], [6.19979, 5.756658, 11.863188], [4.659397, 5.531565, 14.028526], [1.951661, 2.399575, 11.858849], [0.409461, 2.186244, 14.009478], [5.812879, 8.423913, 11.861767], [4.266815, 8.201632, 14.023054], [1.64305, 5.077092, 7.657957], [6.794436, 7.206454, 9.747231], [4.073622, 4.057116, 7.680588], [2.536964, 3.842389, 9.74818], [7.908411, 10.117204, 7.643779], [5.040077, 2.836783, 9.764647], [3.670545, 6.728282, 7.635042], [2.135987, 6.537123, 9.735301], [6.18736, 5.778563, 7.654045], [4.656948, 5.529607, 9.733147], [1.952991, 2.369313, 7.68429], [0.395571, 2.182886, 9.733161], [5.829322, 8.398198, 7.621104], [4.276247, 8.181835, 9.74318]]}, "relaxed_by_dft_angstrom": {"symbols": ["Ru", "Ru", "Ru", "Ru", "Ru", "Ru", "Ru", "Ru", "Ru", "Ru", "Ru", "Ru", "Ru", "Ru", "Ru", "Ru", "Ru", "Ru", "Ru", "Ru", "Ru", "Ru", "Ru", "Ru", "Ru", "Ru", "Ru", "Ru", "Ru", "Ru", "Ru", "Ru", "Pd", "Ru", "Ru", "Ru", "Ru", "Ru", "Ru", "Ru", "Ru", "Ru", "Ru", "Ru", "Ru", "Ru", "Ru", "Ru", "Ru", "Ru", "Ru", "Ru", "Ru", "Ru", "Ru", "Ru", "Ru", "Ru", "Ru", "Ru", "Ru", "Ru", "Ru", "Ru", "Ru", "Ru", "Ru", "Ru", "Ru", "Ru", "Ru", "Ru", "Ru", "Ru", "Ru", "Ru", "Ru", "Ru", "Ru", "Ru", "Ru", "Ru", "Ru", "Ru"], "cell": [[6.75925, 2.341473, 0.0], [1.35185, 7.024419, 0.0], [0.225308, 2.809767, 25.827049]], "positions": [[0.890372, 3.177767, 22.631631], [6.270362, 4.738002, 20.569054], [2.256539, 5.534185, 22.634801], [0.972087, 4.71184, 20.547645], [3.611714, 7.865697, 22.66915], [2.257641, 7.140564, 20.577488], [4.939649, 10.197424, 22.639263], [3.582531, 9.448652, 20.499529], [4.942522, 5.528185, 22.680169], [3.574487, 4.718777, 20.550128], [6.303524, 7.839683, 22.653501], [4.973064, 7.068946, 20.519766], [7.641963, 10.207801, 22.640745], [6.276542, 9.385053, 20.587791], [0.668234, 0.376346, 1.091372], [7.644685, 11.770323, 24.775642], [2.01481, 2.724758, 1.083832], [0.897839, 4.743313, 24.772517], [3.36507, 5.064067, 1.092476], [2.241221, 7.09159, 24.770726], [4.716394, 7.41313, 1.09795], [3.590306, 9.428557, 24.753604], [4.729244, 2.719418, 1.110765], [3.596882, 4.738747, 24.770265], [6.068645, 5.055707, 1.091545], [4.946454, 7.083507, 24.764941], [7.410614, 7.398555, 1.092478], [6.296773, 9.42347, 24.778606], [2.022568, 7.452646, 5.286266], [7.426324, 8.958204, 3.240826], [1.996713, 2.734961, 5.265132], [0.666759, 1.93967, 3.20172], [3.339909, 5.097027, 5.382804], [2.00287, 4.306871, 3.187685], [4.749687, 7.485468, 5.330834], [3.372636, 6.627446, 3.166491], [4.761185, 2.695149, 5.366643], [3.376176, 1.96167, 3.22191], [6.09395, 5.007587, 5.284209], [4.703296, 4.282298, 3.181276], [7.305497, 7.430343, 5.347542], [6.046438, 6.619662, 3.233615], [1.551549, 5.068234, 16.124927], [6.690754, 7.211168, 18.23371], [4.061052, 4.094321, 16.127887], [2.505559, 3.869252, 18.258416], [7.948848, 10.101037, 16.140327], [6.401565, 9.937123, 18.197323], [3.691112, 6.751102, 16.14879], [2.145125, 6.49104, 18.206963], [6.203204, 5.749622, 16.149695], [4.678823, 5.561329, 18.278405], [3.307609, 9.440821, 16.105849], [0.433901, 2.170693, 18.217419], [5.802996, 8.444591, 16.140856], [4.280661, 8.194718, 18.239216], [1.574667, 5.076796, 11.864929], [6.769173, 7.200228, 14.017331], [4.083042, 4.076268, 11.857547], [2.532125, 3.855493, 14.013515], [7.938997, 10.094331, 11.869451], [6.393984, 9.882019, 14.018479], [3.689239, 6.746612, 11.855315], [2.145465, 6.524294, 14.014855], [6.200208, 5.751634, 11.859227], [4.657581, 5.528882, 14.028606], [1.953568, 2.39561, 11.85794], [0.408465, 2.182867, 14.01138], [5.815173, 8.418294, 11.865946], [4.264646, 8.198291, 14.024011], [1.644229, 5.060532, 7.657513], [6.796934, 7.202265, 9.746918], [4.081641, 4.049748, 7.682688], [2.540375, 3.834538, 9.74581], [7.914506, 10.105035, 7.650511], [5.040272, 2.832071, 9.765731], [3.676771, 6.719804, 7.625379], [2.140681, 6.528504, 9.732038], [6.199244, 5.764762, 7.66148], [4.657136, 5.523467, 9.732277], [1.95384, 2.357641, 7.681277], [0.399892, 2.174441, 9.740046], [5.834617, 8.391563, 7.621766], [4.277783, 8.177196, 9.745994]]}}, {"cell": "Σ7(0001) twist boundary with one Pd", "site": "in place of one Ru, 0.1 Å from site 8, 10 neighbours at 2.48–2.78 Å and the next at 3.30", "energy_from_the_grain_eV": -0.508, "k_mesh": [5, 5, 1], "energy_eV": -495907.25829706463, "stress_GPa": [[0.3132, 0.0533, 0.1748], [0.0533, 0.2206, 0.5514], [0.1748, 0.5514, -1.0482]], "total_site_moment_bohr_magnetons": 0.0, "start_made_by": "relaxation in the learned potential PET-OMat", "start_angstrom": {"symbols": ["Ru", "Ru", "Ru", "Ru", "Ru", "Ru", "Ru", "Ru", "Ru", "Ru", "Ru", "Ru", "Ru", "Ru", "Ru", "Ru", "Ru", "Ru", "Ru", "Ru", "Ru", "Ru", "Ru", "Ru", "Ru", "Ru", "Ru", "Ru", "Ru", "Ru", "Ru", "Ru", "Ru", "Ru", "Ru", "Ru", "Ru", "Ru", "Ru", "Ru", "Ru", "Ru", "Ru", "Ru", "Ru", "Ru", "Ru", "Ru", "Ru", "Pd", "Ru", "Ru", "Ru", "Ru", "Ru", "Ru", "Ru", "Ru", "Ru", "Ru", "Ru", "Ru", "Ru", "Ru", "Ru", "Ru", "Ru", "Ru", "Ru", "Ru", "Ru", "Ru", "Ru", "Ru", "Ru", "Ru", "Ru", "Ru", "Ru", "Ru", "Ru", "Ru", "Ru", "Ru"], "cell": [[6.75925, 2.341473, 0.0], [1.35185, 7.024419, 0.0], [0.225308, 2.809767, 25.827049]], "positions": [[0.857841, 3.072194, 22.64224], [6.235235, 4.604683, 20.55545], [2.233278, 5.410193, 22.659141], [0.950917, 4.601226, 20.569541], [3.586837, 7.774685, 22.67056], [2.231574, 6.993936, 20.662023], [4.919947, 10.094071, 22.641908], [3.551303, 9.35208, 20.497122], [4.92817, 5.428724, 22.680565], [3.560508, 4.635069, 20.553591], [6.277879, 7.738347, 22.662269], [4.921387, 7.000931, 20.524775], [7.606902, 10.104323, 22.654923], [6.256988, 9.271295, 20.573307], [0.646534, 0.274802, 1.110628], [7.623987, 11.67074, 24.779239], [1.997041, 2.623079, 1.095992], [0.87397, 4.639926, 24.785721], [3.344656, 4.966866, 1.108788], [2.220019, 6.990019, 24.784706], [4.699059, 7.310559, 1.10419], [3.566646, 9.330297, 24.761733], [4.702644, 2.625007, 1.116284], [3.578291, 4.639002, 24.770166], [6.050154, 4.957472, 1.100256], [4.922251, 6.985363, 24.771165], [7.395931, 7.305272, 1.099923], [6.272545, 9.32054, 24.780025], [2.008242, 7.293032, 5.319192], [7.400101, 8.869488, 3.239618], [2.005408, 2.646359, 5.272839], [0.640464, 1.83569, 3.228891], [3.306823, 5.016017, 5.331782], [1.98779, 4.204554, 3.225083], [4.753731, 7.347828, 5.325887], [3.361637, 6.533833, 3.201038], [4.716706, 2.649316, 5.337294], [3.361896, 1.853952, 3.22774], [6.045129, 4.912257, 5.319243], [4.688512, 4.19871, 3.207588], [7.354499, 7.326825, 5.33579], [6.045598, 6.515656, 3.221195], [1.581849, 5.167429, 16.109369], [6.701372, 7.282406, 18.257279], [4.074709, 4.199093, 16.120814], [2.522061, 3.903014, 18.256631], [7.956802, 10.219217, 16.111779], [6.410627, 10.063911, 18.218066], [3.730111, 6.862049, 16.111433], [2.17429, 6.617632, 18.226202], [6.223023, 5.864893, 16.134503], [4.737986, 5.616513, 18.282669], [3.335221, 9.526879, 16.092077], [0.43136, 2.329848, 18.199148], [5.847641, 8.555903, 16.133247], [4.348992, 8.314932, 18.232321], [1.596405, 5.17816, 11.858567], [6.797325, 7.303726, 14.009358], [4.102087, 4.176166, 11.844498], [2.550891, 3.955113, 14.007195], [7.956436, 10.197124, 11.862617], [6.413407, 9.987954, 14.011905], [3.708872, 6.847579, 11.845685], [2.168183, 6.628188, 14.006387], [6.219081, 5.853281, 11.853033], [4.679269, 5.631442, 14.019362], [1.973346, 2.497328, 11.855044], [0.427832, 2.28691, 14.000867], [5.833672, 8.521087, 11.856884], [4.295598, 8.299517, 14.012871], [1.656043, 5.175901, 7.641834], [6.813302, 7.295958, 9.746706], [4.109247, 4.152165, 7.62168], [2.563027, 3.945768, 9.733405], [7.918305, 10.223793, 7.638304], [5.059976, 2.926097, 9.754477], [3.681173, 6.794687, 7.621125], [2.152455, 6.629805, 9.734307], [6.211211, 5.872864, 7.630924], [4.675283, 5.617851, 9.720242], [1.971829, 2.470074, 7.684658], [0.413222, 2.278903, 9.730772], [5.826978, 8.461147, 7.628666], [4.291668, 8.274791, 9.735734]]}, "relaxed_by_dft_angstrom": {"symbols": ["Ru", "Ru", "Ru", "Ru", "Ru", "Ru", "Ru", "Ru", "Ru", "Ru", "Ru", "Ru", "Ru", "Ru", "Ru", "Ru", "Ru", "Ru", "Ru", "Ru", "Ru", "Ru", "Ru", "Ru", "Ru", "Ru", "Ru", "Ru", "Ru", "Ru", "Ru", "Ru", "Ru", "Ru", "Ru", "Ru", "Ru", "Ru", "Ru", "Ru", "Ru", "Ru", "Ru", "Ru", "Ru", "Ru", "Ru", "Ru", "Ru", "Pd", "Ru", "Ru", "Ru", "Ru", "Ru", "Ru", "Ru", "Ru", "Ru", "Ru", "Ru", "Ru", "Ru", "Ru", "Ru", "Ru", "Ru", "Ru", "Ru", "Ru", "Ru", "Ru", "Ru", "Ru", "Ru", "Ru", "Ru", "Ru", "Ru", "Ru", "Ru", "Ru", "Ru", "Ru"], "cell": [[6.75925, 2.341473, 0.0], [1.35185, 7.024419, 0.0], [0.225308, 2.809767, 25.827049]], "positions": [[0.861755, 3.083428, 22.644781], [6.241197, 4.623507, 20.558617], [2.235372, 5.423249, 22.657147], [0.951224, 4.616736, 20.556745], [3.591528, 7.779135, 22.666237], [2.2315, 7.016561, 20.667538], [4.918225, 10.1019, 22.645663], [3.560718, 9.354933, 20.499667], [4.924052, 5.435318, 22.679092], [3.55596, 4.626149, 20.555747], [6.279514, 7.745868, 22.663286], [4.933312, 7.008127, 20.51683], [7.611149, 10.112156, 22.654438], [6.259385, 9.294809, 20.58139], [0.649724, 0.279507, 1.107251], [7.625916, 11.674397, 24.774441], [1.999405, 2.626435, 1.092514], [0.8739, 4.645944, 24.780399], [3.347819, 4.97055, 1.103662], [2.221654, 6.99637, 24.787488], [4.703254, 7.312507, 1.104585], [3.568962, 9.33463, 24.762494], [4.706002, 2.628617, 1.117769], [3.579099, 4.645543, 24.774828], [6.053373, 4.961469, 1.102756], [4.925377, 6.989719, 24.772183], [7.397523, 7.308294, 1.098444], [6.275148, 9.326044, 24.779193], [2.016185, 7.307024, 5.31146], [7.407938, 8.874581, 3.239391], [2.013505, 2.655828, 5.276282], [0.651036, 1.842851, 3.226249], [3.323552, 5.017304, 5.33609], [1.995481, 4.208896, 3.223101], [4.754825, 7.342565, 5.320308], [3.36351, 6.532257, 3.197869], [4.734588, 2.649964, 5.353334], [3.363278, 1.856812, 3.223834], [6.049891, 4.918899, 5.308608], [4.6902, 4.198199, 3.209061], [7.357101, 7.338592, 5.324858], [6.049911, 6.521746, 3.220316], [1.577651, 5.155395, 16.10518], [6.693834, 7.277001, 18.245465], [4.069914, 4.194966, 16.123249], [2.522077, 3.902813, 18.255276], [7.957378, 10.209389, 16.108853], [6.395113, 10.048548, 18.202447], [3.727797, 6.851313, 16.11134], [2.161626, 6.605465, 18.224875], [6.221319, 5.853689, 16.140446], [4.75126, 5.603641, 18.297244], [3.335944, 9.519769, 16.099632], [0.434024, 2.311699, 18.200795], [5.841793, 8.546073, 16.134983], [4.349887, 8.317978, 18.232498], [1.590547, 5.174143, 11.856197], [6.794935, 7.29745, 14.008118], [4.099746, 4.169806, 11.854827], [2.546672, 3.949353, 14.004283], [7.954002, 10.19351, 11.861995], [6.411632, 9.983994, 14.010551], [3.705133, 6.839931, 11.845759], [2.165377, 6.624495, 14.008051], [6.216276, 5.848589, 11.853638], [4.679644, 5.625611, 14.022547], [1.968986, 2.493322, 11.862613], [0.425274, 2.282726, 14.00222], [5.829197, 8.51636, 11.86445], [4.294783, 8.292811, 14.007956], [1.647422, 5.170309, 7.644901], [6.808065, 7.296987, 9.746113], [4.099735, 4.157551, 7.641936], [2.555851, 3.935977, 9.732649], [7.905584, 10.211442, 7.634836], [5.053805, 2.922196, 9.755987], [3.678903, 6.790501, 7.59921], [2.150522, 6.627979, 9.739636], [6.201672, 5.866398, 7.653117], [4.669105, 5.614699, 9.720695], [1.963251, 2.46065, 7.679905], [0.409369, 2.269609, 9.73093], [5.825331, 8.458122, 7.624236], [4.287712, 8.271637, 9.736472]]}}], "run_times": ["r²SCAN lattice constants in the DFT code (2 atoms): 54 s on 16 vCPUs (Intel Xeon).", "r²SCAN equation of state in the DFT code (2 atoms): 19 s on 16 vCPUs (AMD EPYC).", "vibrations with the learned potential PET-OMat (96 atoms): 56 s on 16 vCPUs (AMD EPYC).", "search for sites, and vibrations, with the learned potential PET-OMat, 4 runs (80 to 96 atoms): 90 to 179 s each on 16 vCPUs (AMD EPYC, Intel Xeon).", "r²SCAN relaxation, 14 runs (80 to 96 atoms): 39 to 1,015 s each on 16 vCPUs (AMD EPYC, Intel Xeon).", "search for the boundary's structure with the learned potential PET-OMat, 3 runs (80 to 88 atoms): 65 to 67 s each on 16 vCPUs (AMD EPYC)."]}